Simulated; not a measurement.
{"material": "Mg in Cu at 400 K", "family": "solutes at the grain boundaries of a chip's metals", "design": {"metal": "Cu", "solute": "Mg", "kelvin": 400}, "subject": "A solute's segregation to high-angle grain boundaries of a metal", "method": "The DFT code: r²SCAN with PAW at 420 eV and Gaussian smearing of 0.2 eV, extrapolated to none, with spin where the host is Ni, and a starting spin on solutes that may keep one. One solute lies in a cube of 108 atoms, or at one of three high-angle boundaries in a periodic bicrystal of 88 to 100. The learned potential PET-OMat (or PET-MAD, for O and F in Ni) picks up to four sites at each, and DFT relaxes them. The boundaries' widths, the harmonic vibrations and the thermal expansion come from such a potential. White and Coghlan's isotherm combines the sites. Each energy is corrected, from DFT's stress, for the strain that the cell would release if the grain could swell or the boundary widen. The boundary's stiffness is the potential's.", "check_against_measurements": {"summary": "Fourteen pairs, eleven in Cu or Ni and one each in Al, Pt and Nb, were compared with tracer diffusion, Auger spectra, microanalysis and boundary energies (among them Divinski and co-workers' on Ag, Bi, Ge and Ni in Cu), whose methods can differ by 0.3 eV, and by 0.9 for Fe in Cu. The change between two solutes, which was tested only in Cu and Ni, was 0.28 eV off, against 0.46 for predicting no change (in Cu alone, 0.27 against 0.34), with 17 of 18 large changes in the right direction, and our values were on average 0.2 eV too strong, and up to 0.5, or 0.7 for Co in Nb, a metal that isn't offered because one of our boundaries in it is unsound. The measured values were about 0.6 of ours, so the error grows with the strength, and none stronger than −1.1 eV was checked outside Fe. In Fe, which isn't offered, ten pairs did worse than predicting no change (0.55 against 0.35). Six more pairs, whose measurements are probably only bounds, came out 0.2 to 0.7 eV stronger than those, and nothing checks a solute in Ag, the deepest site or the added volume. The clean boundaries' energies, which the reports print, failed a check against hot metals (0.92 J/m² in Cu, against 0.63).", "properties": {"free energy of segregation to the boundaries": {"bar": "missed, with an error in a change of 0.28 eV on the fourteen pairs that we picked after seeing the measurements and before calculating, which is just at the bar and beats the 0.46 of predicting no change, and of 0.47 eV, with 12 of 18 large changes in the right direction, under the rules as first written, where predicting no change gives 0.39", "least_change_taken_as_resolved": "0.55 eV"}}, "failed": {"a clean boundary's energy": "an error in a change of 0.60 in the logarithm, against a bar of 0.30 and 0.50 for predicting no change"}}, "limits": "Three ordered boundaries stand for a polycrystal's. The sites fill independently, so solutes neither attract nor repel one another, beyond their own images 7 to 10 Å away. Whether the solute would dissolve or precipitate isn't tested. A site is set aside if the boundary rebuilds around it and stays so without the solute. In the small cell one grain can slide about 1 Å towards a solute. Such sites are kept, and their number is rough. A solute with no preference comes out near −0.05 eV, since the sites that are counted can make several monolayers. A solute with spin starts from one state in each cell, and no lower one is sought. In test cells of non-magnetic metals, of which only Cu's had a grain boundary, other starts lowered none by more than 0.13 eV, except Co in Au (0.7 eV).", "values": [{"property": "volume that one dissolved atom adds", "value": 5.379, "unit": "Å³"}, {"property": "free energy of segregation to the boundaries", "value": -0.484, "unit": "eV"}, {"property": "segregation energy at the deepest site that was calculated", "value": -0.618, "unit": "eV"}], "free_energy_of_segregation_eV_by_kelvin": {"400": -0.484, "500": -0.471, "600": -0.46, "700": -0.45, "800": -0.442, "900": -0.435}, "report": "Cu is fcc here, with a = 3.577 Å and a bulk modulus of 163 GPa.\nIn the grain, Mg (in place of one Cu, 12 neighbours at 2.58 Å and the next at 3.57) changes the volume by +5.38 Å³, or +47% of one Cu atom's. The learned potential PET-OMat relaxed that cell, and r²SCAN's forces on it were too small to ask for a further step.\nThe energy to move one Mg from the grain to each site, without vibrations, so that a negative one attracts it. The learned potential PET-OMat picked and first relaxed these sites, and r²SCAN in the DFT code relaxed them further wherever its forces asked for that. A site's number names a place in that clean boundary, and is the same for every solute in this metal. Its count can take in other sites that are nearly alike.\n  Σ5(210) tilt, clean 1.04 J/m² at 0 K:\n    -0.62 eV, counted as 7.0 sites/nm² (in place of one Cu, 0.0 Å from site 3, 12 neighbours at 2.67–2.77 Å and the next at 3.48)\n    -0.53 eV, counted as 14.0 sites/nm² (in place of one Cu, 0.5 Å from site 2, 15 neighbours at 2.52–3.14 Å and the next at 3.60)\n    -0.11 eV, counted as 14.0 sites/nm² (in place of one Cu, 0.0 Å from site 4, 12 neighbours at 2.53–2.69 Å and the next at 3.36)\n  Σ9(221) tilt, clean 0.86 J/m² at 0 K:\n    -0.34 eV, counted as 10.4 sites/nm² (in place of one Cu, 0.3 Å from site 4, with like sites only 2.53 Å apart, 11 neighbours at 2.42–2.82 Å and the next at 3.19)\n    -0.23 eV, counted as 10.4 sites/nm² (in place of one Cu, 0.2 Å from site 6, with like sites only 2.53 Å apart, 13 neighbours at 2.54–3.21 Å and the next at 3.67)\n    -0.09 eV, counted as 10.4 sites/nm² (in place of one Cu, 0.1 Å from site 11, with like sites only 2.51 Å apart, 12 neighbours at 2.56–2.65 Å and the next at 3.44)\n    Sites set aside, since the metal stayed rebuilt in the potential once the solute was gone: 1.\n  Σ5(100) twist, clean 0.87 J/m² at 0 K:\n    -0.47 eV, counted as 6.3 sites/nm² (in place of one Cu, with the grains slid, 12 neighbours at 2.67–2.70 Å and the next at 3.47)\n    -0.06 eV, counted as 25.0 sites/nm² (in place of one Cu, 0.1 Å from site 3, with like sites only 2.49 Å apart, 12 neighbours at 2.52–2.68 Å and the next at 3.47)\n    -0.01 eV, counted as 6.3 sites/nm² (in place of one Cu, 0.0 Å from site 4, 12 neighbours at 2.57–2.62 Å and the next at 3.49)\n    Sites set aside, since the metal stayed rebuilt in the potential once the solute was gone: 1.\nTo the three boundaries together, at 400 K and a quarter of a monolayer, the free energy of segregation is -0.48 eV. It would be -0.50 without the vibrations and thermal expansion, which are the learned potential's, on the structures that it relaxed.", "cells": [{"cell": "clean grain", "dft_version": "0.2.0", "k_mesh": [6, 6, 6], "energy_eV": -716173.368090774, "stress_GPa": [[-0.0239, 0.0, -0.0], [0.0, -0.0239, -0.0], [-0.0, -0.0, -0.0239]], "total_site_moment_bohr_magnetons": 0.0, "start_made_by": "the ideal lattice", "start_angstrom": {"symbols": ["Cu", "Cu", "Cu", "Cu", "Cu", "Cu", "Cu", "Cu", "Cu", "Cu", "Cu", "Cu", "Cu", "Cu", "Cu", "Cu", "Cu", "Cu", "Cu", "Cu", "Cu", "Cu", "Cu", "Cu", "Cu", "Cu", "Cu", "Cu", "Cu", "Cu", "Cu", "Cu", "Cu", "Cu", "Cu", "Cu", "Cu", "Cu", "Cu", "Cu", "Cu", "Cu", "Cu", "Cu", "Cu", "Cu", "Cu", "Cu", "Cu", "Cu", "Cu", "Cu", "Cu", "Cu", "Cu", "Cu", "Cu", "Cu", "Cu", "Cu", "Cu", "Cu", "Cu", "Cu", "Cu", "Cu", "Cu", "Cu", "Cu", "Cu", "Cu", "Cu", "Cu", "Cu", "Cu", "Cu", "Cu", "Cu", "Cu", "Cu", "Cu", "Cu", "Cu", "Cu", "Cu", "Cu", "Cu", "Cu", "Cu", "Cu", "Cu", "Cu", "Cu", "Cu", "Cu", "Cu", "Cu", "Cu", "Cu", "Cu", "Cu", "Cu", "Cu", "Cu", "Cu", "Cu", "Cu", "Cu"], "cell": [[10.7304, 0.0, 0.0], [0.0, 10.7304, 0.0], [0.0, 0.0, 10.7304]], "positions": [[0.0, 0.0, 0.0], [0.0, 1.7884, 1.7884], [1.7884, 0.0, 1.7884], [1.7884, 1.7884, 0.0], [0.0, 0.0, 3.5768], [0.0, 1.7884, 5.3652], [1.7884, 0.0, 5.3652], [1.7884, 1.7884, 3.5768], [0.0, 0.0, 7.1536], [0.0, 1.7884, 8.942], [1.7884, 0.0, 8.942], [1.7884, 1.7884, 7.1536], [0.0, 3.5768, 0.0], [0.0, 5.3652, 1.7884], [1.7884, 3.5768, 1.7884], [1.7884, 5.3652, 0.0], [0.0, 3.5768, 3.5768], [0.0, 5.3652, 5.3652], [1.7884, 3.5768, 5.3652], [1.7884, 5.3652, 3.5768], [0.0, 3.5768, 7.1536], [0.0, 5.3652, 8.942], [1.7884, 3.5768, 8.942], [1.7884, 5.3652, 7.1536], [0.0, 7.1536, 0.0], [0.0, 8.942, 1.7884], [1.7884, 7.1536, 1.7884], [1.7884, 8.942, 0.0], [0.0, 7.1536, 3.5768], [0.0, 8.942, 5.3652], [1.7884, 7.1536, 5.3652], [1.7884, 8.942, 3.5768], [0.0, 7.1536, 7.1536], [0.0, 8.942, 8.942], [1.7884, 7.1536, 8.942], [1.7884, 8.942, 7.1536], [3.5768, 0.0, 0.0], [3.5768, 1.7884, 1.7884], [5.3652, 0.0, 1.7884], [5.3652, 1.7884, 0.0], [3.5768, 0.0, 3.5768], [3.5768, 1.7884, 5.3652], [5.3652, 0.0, 5.3652], [5.3652, 1.7884, 3.5768], [3.5768, 0.0, 7.1536], [3.5768, 1.7884, 8.942], [5.3652, 0.0, 8.942], [5.3652, 1.7884, 7.1536], [3.5768, 3.5768, 0.0], [3.5768, 5.3652, 1.7884], [5.3652, 3.5768, 1.7884], [5.3652, 5.3652, 0.0], [3.5768, 3.5768, 3.5768], [3.5768, 5.3652, 5.3652], [5.3652, 3.5768, 5.3652], [5.3652, 5.3652, 3.5768], [3.5768, 3.5768, 7.1536], [3.5768, 5.3652, 8.942], [5.3652, 3.5768, 8.942], [5.3652, 5.3652, 7.1536], [3.5768, 7.1536, 0.0], [3.5768, 8.942, 1.7884], [5.3652, 7.1536, 1.7884], [5.3652, 8.942, 0.0], [3.5768, 7.1536, 3.5768], [3.5768, 8.942, 5.3652], [5.3652, 7.1536, 5.3652], [5.3652, 8.942, 3.5768], [3.5768, 7.1536, 7.1536], [3.5768, 8.942, 8.942], [5.3652, 7.1536, 8.942], [5.3652, 8.942, 7.1536], [7.1536, 0.0, 0.0], [7.1536, 1.7884, 1.7884], [8.942, 0.0, 1.7884], [8.942, 1.7884, 0.0], [7.1536, 0.0, 3.5768], [7.1536, 1.7884, 5.3652], [8.942, 0.0, 5.3652], [8.942, 1.7884, 3.5768], [7.1536, 0.0, 7.1536], [7.1536, 1.7884, 8.942], [8.942, 0.0, 8.942], [8.942, 1.7884, 7.1536], [7.1536, 3.5768, 0.0], [7.1536, 5.3652, 1.7884], [8.942, 3.5768, 1.7884], [8.942, 5.3652, 0.0], [7.1536, 3.5768, 3.5768], [7.1536, 5.3652, 5.3652], [8.942, 3.5768, 5.3652], [8.942, 5.3652, 3.5768], [7.1536, 3.5768, 7.1536], [7.1536, 5.3652, 8.942], [8.942, 3.5768, 8.942], [8.942, 5.3652, 7.1536], [7.1536, 7.1536, 0.0], [7.1536, 8.942, 1.7884], [8.942, 7.1536, 1.7884], [8.942, 8.942, 0.0], [7.1536, 7.1536, 3.5768], [7.1536, 8.942, 5.3652], [8.942, 7.1536, 5.3652], [8.942, 8.942, 3.5768], [7.1536, 7.1536, 7.1536], [7.1536, 8.942, 8.942], [8.942, 7.1536, 8.942], [8.942, 8.942, 7.1536]]}, "relaxed_by_dft_angstrom": {"symbols": ["Cu", "Cu", "Cu", "Cu", "Cu", "Cu", "Cu", "Cu", "Cu", "Cu", "Cu", "Cu", "Cu", "Cu", "Cu", "Cu", "Cu", "Cu", "Cu", "Cu", "Cu", "Cu", "Cu", "Cu", "Cu", "Cu", "Cu", "Cu", "Cu", "Cu", "Cu", "Cu", "Cu", "Cu", "Cu", "Cu", "Cu", "Cu", "Cu", "Cu", "Cu", "Cu", "Cu", "Cu", "Cu", "Cu", "Cu", "Cu", "Cu", "Cu", "Cu", "Cu", "Cu", "Cu", "Cu", "Cu", "Cu", "Cu", "Cu", "Cu", "Cu", "Cu", "Cu", "Cu", "Cu", "Cu", "Cu", "Cu", "Cu", "Cu", "Cu", "Cu", "Cu", "Cu", "Cu", "Cu", "Cu", "Cu", "Cu", "Cu", "Cu", "Cu", "Cu", "Cu", "Cu", "Cu", "Cu", "Cu", "Cu", "Cu", "Cu", "Cu", "Cu", "Cu", "Cu", "Cu", "Cu", "Cu", "Cu", "Cu", "Cu", "Cu", "Cu", "Cu", "Cu", "Cu", "Cu", "Cu"], "cell": [[10.7304, 0.0, 0.0], [0.0, 10.7304, 0.0], [0.0, 0.0, 10.7304]], "positions": [[-0.0, -0.0, -0.0], [-0.0, 1.7884, 1.7884], [1.7884, -0.0, 1.7884], [1.7884, 1.7884, -0.0], [-0.0, -0.0, 3.5768], [-0.0, 1.7884, 5.3652], [1.7884, -0.0, 5.3652], [1.7884, 1.7884, 3.5768], [-0.0, -0.0, 7.1536], [-0.0, 1.7884, 8.942], [1.7884, -0.0, 8.942], [1.7884, 1.7884, 7.1536], [-0.0, 3.5768, -0.0], [-0.0, 5.3652, 1.7884], [1.7884, 3.5768, 1.7884], [1.7884, 5.3652, -0.0], [-0.0, 3.5768, 3.5768], [-0.0, 5.3652, 5.3652], [1.7884, 3.5768, 5.3652], [1.7884, 5.3652, 3.5768], [-0.0, 3.5768, 7.1536], [-0.0, 5.3652, 8.942], [1.7884, 3.5768, 8.942], [1.7884, 5.3652, 7.1536], [-0.0, 7.1536, -0.0], [-0.0, 8.942, 1.7884], [1.7884, 7.1536, 1.7884], [1.7884, 8.942, -0.0], [-0.0, 7.1536, 3.5768], [-0.0, 8.942, 5.3652], [1.7884, 7.1536, 5.3652], [1.7884, 8.942, 3.5768], [-0.0, 7.1536, 7.1536], [-0.0, 8.942, 8.942], [1.7884, 7.1536, 8.942], [1.7884, 8.942, 7.1536], [3.5768, -0.0, -0.0], [3.5768, 1.7884, 1.7884], [5.3652, -0.0, 1.7884], [5.3652, 1.7884, -0.0], [3.5768, -0.0, 3.5768], [3.5768, 1.7884, 5.3652], [5.3652, -0.0, 5.3652], [5.3652, 1.7884, 3.5768], [3.5768, -0.0, 7.1536], [3.5768, 1.7884, 8.942], [5.3652, -0.0, 8.942], [5.3652, 1.7884, 7.1536], [3.5768, 3.5768, -0.0], [3.5768, 5.3652, 1.7884], [5.3652, 3.5768, 1.7884], [5.3652, 5.3652, -0.0], [3.5768, 3.5768, 3.5768], [3.5768, 5.3652, 5.3652], [5.3652, 3.5768, 5.3652], [5.3652, 5.3652, 3.5768], [3.5768, 3.5768, 7.1536], [3.5768, 5.3652, 8.942], [5.3652, 3.5768, 8.942], [5.3652, 5.3652, 7.1536], [3.5768, 7.1536, -0.0], [3.5768, 8.942, 1.7884], [5.3652, 7.1536, 1.7884], [5.3652, 8.942, -0.0], [3.5768, 7.1536, 3.5768], [3.5768, 8.942, 5.3652], [5.3652, 7.1536, 5.3652], [5.3652, 8.942, 3.5768], [3.5768, 7.1536, 7.1536], [3.5768, 8.942, 8.942], [5.3652, 7.1536, 8.942], [5.3652, 8.942, 7.1536], [7.1536, -0.0, -0.0], [7.1536, 1.7884, 1.7884], [8.942, -0.0, 1.7884], [8.942, 1.7884, -0.0], [7.1536, -0.0, 3.5768], [7.1536, 1.7884, 5.3652], [8.942, -0.0, 5.3652], [8.942, 1.7884, 3.5768], [7.1536, -0.0, 7.1536], [7.1536, 1.7884, 8.942], [8.942, -0.0, 8.942], [8.942, 1.7884, 7.1536], [7.1536, 3.5768, -0.0], [7.1536, 5.3652, 1.7884], [8.942, 3.5768, 1.7884], [8.942, 5.3652, -0.0], [7.1536, 3.5768, 3.5768], [7.1536, 5.3652, 5.3652], [8.942, 3.5768, 5.3652], [8.942, 5.3652, 3.5768], [7.1536, 3.5768, 7.1536], [7.1536, 5.3652, 8.942], [8.942, 3.5768, 8.942], [8.942, 5.3652, 7.1536], [7.1536, 7.1536, -0.0], [7.1536, 8.942, 1.7884], [8.942, 7.1536, 1.7884], [8.942, 8.942, -0.0], [7.1536, 7.1536, 3.5768], [7.1536, 8.942, 5.3652], [8.942, 7.1536, 5.3652], [8.942, 8.942, 3.5768], [7.1536, 7.1536, 7.1536], [7.1536, 8.942, 8.942], [8.942, 7.1536, 8.942], [8.942, 8.942, 7.1536]]}}, {"cell": "grain with one Mg", "site": "in place of one Cu, 12 neighbours at 2.58 Å and the next at 3.57", "energy_from_the_grain_eV": 0.0, "k_mesh": [6, 6, 6], "energy_eV": -711468.5081482737, "stress_GPa": [[-0.7344, -0.0, -0.0], [-0.0, -0.7344, -0.0], [-0.0, -0.0, -0.7344]], "total_site_moment_bohr_magnetons": 0.0, "start_made_by": "relaxation in the learned potential PET-OMat", "start_angstrom": {"symbols": ["Mg", "Cu", "Cu", "Cu", "Cu", "Cu", "Cu", "Cu", "Cu", "Cu", "Cu", "Cu", "Cu", "Cu", "Cu", "Cu", "Cu", "Cu", "Cu", "Cu", "Cu", "Cu", "Cu", "Cu", "Cu", "Cu", "Cu", "Cu", "Cu", "Cu", "Cu", "Cu", "Cu", "Cu", "Cu", "Cu", "Cu", "Cu", "Cu", "Cu", "Cu", "Cu", "Cu", "Cu", "Cu", "Cu", "Cu", "Cu", "Cu", "Cu", "Cu", "Cu", "Cu", "Cu", "Cu", "Cu", "Cu", "Cu", "Cu", "Cu", "Cu", "Cu", "Cu", "Cu", "Cu", "Cu", "Cu", "Cu", "Cu", "Cu", "Cu", "Cu", "Cu", "Cu", "Cu", "Cu", "Cu", "Cu", "Cu", "Cu", "Cu", "Cu", "Cu", "Cu", "Cu", "Cu", "Cu", "Cu", "Cu", "Cu", "Cu", "Cu", "Cu", "Cu", "Cu", "Cu", "Cu", "Cu", "Cu", "Cu", "Cu", "Cu", "Cu", "Cu", "Cu", "Cu", "Cu", "Cu"], "cell": [[10.7304, 0.0, 0.0], [0.0, 10.7304, 0.0], [0.0, 0.0, 10.7304]], "positions": [[0.001142, 0.002503, 0.005775], [0.001142, 1.826537, 1.829809], [1.825176, 0.002503, 1.829809], [1.825176, 1.826537, 0.005775], [0.001142, 0.002503, 3.572503], [0.001142, 1.789424, 5.370975], [1.788063, 0.002503, 5.370975], [1.795669, 1.79703, 3.591326], [0.001142, 0.002503, 7.169448], [0.001142, 1.826537, 8.912141], [1.825176, 0.002503, 8.912141], [1.795669, 1.79703, 7.150624], [0.001142, 3.569231, 0.005775], [0.001142, 5.367703, 1.792696], [1.795669, 3.588054, 1.800302], [1.788063, 5.367703, 0.005775], [0.001142, 3.593368, 3.59664], [0.001142, 5.367703, 5.370975], [1.793035, 3.582196, 5.370975], [1.793035, 5.367703, 3.585468], [0.001142, 3.593368, 7.14531], [0.001142, 5.367703, 8.949254], [1.795669, 3.588054, 8.941648], [1.793035, 5.367703, 7.156482], [0.001142, 7.166176, 0.005775], [0.001142, 8.908869, 1.829809], [1.795669, 7.147352, 1.800302], [1.825176, 8.908869, 0.005775], [0.001142, 7.142038, 3.59664], [0.001142, 8.945982, 5.370975], [1.793035, 7.15321, 5.370975], [1.795669, 8.938376, 3.591326], [0.001142, 7.142038, 7.14531], [0.001142, 8.908869, 8.912141], [1.795669, 7.147352, 8.941648], [1.795669, 8.938376, 7.150624], [3.567869, 0.002503, 0.005775], [3.586692, 1.79703, 1.800302], [5.366342, 0.002503, 1.792696], [5.366342, 1.789424, 0.005775], [3.592006, 0.002503, 3.59664], [3.580834, 1.794397, 5.370975], [5.366342, 0.002503, 5.370975], [5.366342, 1.794397, 3.585468], [3.592006, 0.002503, 7.14531], [3.586692, 1.79703, 8.941648], [5.366342, 0.002503, 8.949254], [5.366342, 1.794397, 7.156482], [3.592006, 3.593368, 0.005775], [3.580834, 5.367703, 1.797669], [5.366342, 3.582196, 1.797669], [5.366342, 5.367703, 0.005775], [3.58111, 3.582472, 3.585744], [3.58031, 5.367703, 5.370975], [5.366342, 3.581672, 5.370975], [5.366342, 5.367703, 3.584944], [3.58111, 3.582472, 7.156207], [3.580834, 5.367703, 8.944281], [5.366342, 3.582196, 8.944281], [5.366342, 5.367703, 7.157007], [3.592006, 7.142038, 0.005775], [3.586692, 8.938376, 1.800302], [5.366342, 7.15321, 1.797669], [5.366342, 8.945982, 0.005775], [3.58111, 7.152935, 3.585744], [3.580834, 8.941009, 5.370975], [5.366342, 7.153735, 5.370975], [5.366342, 8.941009, 3.585468], [3.58111, 7.152935, 7.156207], [3.586692, 8.938376, 8.941648], [5.366342, 7.15321, 8.944281], [5.366342, 8.941009, 7.156482], [7.164814, 0.002503, 0.005775], [7.145991, 1.79703, 1.800302], [8.907508, 0.002503, 1.829809], [8.907508, 1.826537, 0.005775], [7.140677, 0.002503, 3.59664], [7.151849, 1.794397, 5.370975], [8.94462, 0.002503, 5.370975], [8.937014, 1.79703, 3.591326], [7.140677, 0.002503, 7.14531], [7.145991, 1.79703, 8.941648], [8.907508, 0.002503, 8.912141], [8.937014, 1.79703, 7.150624], [7.140677, 3.593368, 0.005775], [7.151849, 5.367703, 1.797669], [8.937014, 3.588054, 1.800302], [8.94462, 5.367703, 0.005775], [7.151573, 3.582472, 3.585744], [7.152373, 5.367703, 5.370975], [8.939648, 3.582196, 5.370975], [8.939648, 5.367703, 3.585468], [7.151573, 3.582472, 7.156207], [7.151849, 5.367703, 8.944281], [8.937014, 3.588054, 8.941648], [8.939648, 5.367703, 7.156482], [7.140677, 7.142038, 0.005775], [7.145991, 8.938376, 1.800302], [8.937014, 7.147352, 1.800302], [8.907508, 8.908869, 0.005775], [7.151573, 7.152935, 3.585744], [7.151849, 8.941009, 5.370975], [8.939648, 7.15321, 5.370975], [8.937014, 8.938376, 3.591326], [7.151573, 7.152935, 7.156207], [7.145991, 8.938376, 8.941648], [8.937014, 7.147352, 8.941648], [8.937014, 8.938376, 7.150624]]}, "relaxed_by_dft_angstrom": {"symbols": ["Mg", "Cu", "Cu", "Cu", "Cu", "Cu", "Cu", "Cu", "Cu", "Cu", "Cu", "Cu", "Cu", "Cu", "Cu", "Cu", "Cu", "Cu", "Cu", "Cu", "Cu", "Cu", "Cu", "Cu", "Cu", "Cu", "Cu", "Cu", "Cu", "Cu", "Cu", "Cu", "Cu", "Cu", "Cu", "Cu", "Cu", "Cu", "Cu", "Cu", "Cu", "Cu", "Cu", "Cu", "Cu", "Cu", "Cu", "Cu", "Cu", "Cu", "Cu", "Cu", "Cu", "Cu", "Cu", "Cu", "Cu", "Cu", "Cu", "Cu", "Cu", "Cu", "Cu", "Cu", "Cu", "Cu", "Cu", "Cu", "Cu", "Cu", "Cu", "Cu", "Cu", "Cu", "Cu", "Cu", "Cu", "Cu", "Cu", "Cu", "Cu", "Cu", "Cu", "Cu", "Cu", "Cu", "Cu", "Cu", "Cu", "Cu", "Cu", "Cu", "Cu", "Cu", "Cu", "Cu", "Cu", "Cu", "Cu", "Cu", "Cu", "Cu", "Cu", "Cu", "Cu", "Cu", "Cu", "Cu"], "cell": [[10.7304, 0.0, 0.0], [0.0, 10.7304, 0.0], [0.0, 0.0, 10.7304]], "positions": [[0.001142, 0.002503, 0.005775], [0.001142, 1.826537, 1.829809], [1.825176, 0.002503, 1.829809], [1.825176, 1.826537, 0.005775], [0.001142, 0.002503, 3.572503], [0.001142, 1.789424, 5.370975], [1.788063, 0.002503, 5.370975], [1.795669, 1.79703, 3.591326], [0.001142, 0.002503, 7.169448], [0.001142, 1.826537, 8.912141], [1.825176, 0.002503, 8.912141], [1.795669, 1.79703, 7.150624], [0.001142, 3.569231, 0.005775], [0.001142, 5.367703, 1.792696], [1.795669, 3.588054, 1.800302], [1.788063, 5.367703, 0.005775], [0.001142, 3.593368, 3.59664], [0.001142, 5.367703, 5.370975], [1.793036, 3.582196, 5.370975], [1.793036, 5.367703, 3.585468], [0.001142, 3.593368, 7.14531], [0.001142, 5.367703, 8.949254], [1.795669, 3.588054, 8.941648], [1.793036, 5.367703, 7.156482], [0.001142, 7.166176, 0.005775], [0.001142, 8.908869, 1.829809], [1.795669, 7.147352, 1.800302], [1.825176, 8.908869, 0.005775], [0.001142, 7.142038, 3.59664], [0.001142, 8.945982, 5.370975], [1.793036, 7.15321, 5.370975], [1.795669, 8.938376, 3.591326], [0.001142, 7.142038, 7.14531], [0.001142, 8.908869, 8.912141], [1.795669, 7.147352, 8.941648], [1.795669, 8.938376, 7.150624], [3.567869, 0.002503, 0.005775], [3.586693, 1.79703, 1.800302], [5.366342, 0.002503, 1.792696], [5.366342, 1.789424, 0.005775], [3.592007, 0.002503, 3.59664], [3.580835, 1.794397, 5.370975], [5.366342, 0.002503, 5.370975], [5.366342, 1.794397, 3.585468], [3.592007, 0.002503, 7.14531], [3.586693, 1.79703, 8.941648], [5.366342, 0.002503, 8.949254], [5.366342, 1.794397, 7.156482], [3.592007, 3.593368, 0.005775], [3.580835, 5.367703, 1.797669], [5.366342, 3.582196, 1.797669], [5.366342, 5.367703, 0.005775], [3.58111, 3.582472, 3.585744], [3.58031, 5.367703, 5.370975], [5.366342, 3.581672, 5.370975], [5.366342, 5.367703, 3.584944], [3.58111, 3.582472, 7.156207], [3.580835, 5.367703, 8.944281], [5.366342, 3.582196, 8.944281], [5.366342, 5.367703, 7.157007], [3.592007, 7.142038, 0.005775], [3.586693, 8.938376, 1.800302], [5.366342, 7.15321, 1.797669], [5.366342, 8.945982, 0.005775], [3.58111, 7.152935, 3.585744], [3.580835, 8.941009, 5.370975], [5.366342, 7.153735, 5.370975], [5.366342, 8.941009, 3.585468], [3.58111, 7.152935, 7.156207], [3.586693, 8.938376, 8.941648], [5.366342, 7.15321, 8.944281], [5.366342, 8.941009, 7.156482], [7.164814, 0.002503, 0.005775], [7.145991, 1.79703, 1.800302], [8.907508, 0.002503, 1.829809], [8.907508, 1.826537, 0.005775], [7.140677, 0.002503, 3.59664], [7.151849, 1.794397, 5.370975], [8.944621, 0.002503, 5.370975], [8.937015, 1.79703, 3.591326], [7.140677, 0.002503, 7.14531], [7.145991, 1.79703, 8.941648], [8.907508, 0.002503, 8.912141], [8.937015, 1.79703, 7.150624], [7.140677, 3.593368, 0.005775], [7.151849, 5.367703, 1.797669], [8.937015, 3.588054, 1.800302], [8.944621, 5.367703, 0.005775], [7.151573, 3.582472, 3.585744], [7.152373, 5.367703, 5.370975], [8.939648, 3.582196, 5.370975], [8.939648, 5.367703, 3.585468], [7.151573, 3.582472, 7.156207], [7.151849, 5.367703, 8.944281], [8.937015, 3.588054, 8.941648], [8.939648, 5.367703, 7.156482], [7.140677, 7.142038, 0.005775], [7.145991, 8.938376, 1.800302], [8.937015, 7.147352, 1.800302], [8.907508, 8.908869, 0.005775], [7.151573, 7.152935, 3.585744], [7.151849, 8.941009, 5.370975], [8.939648, 7.15321, 5.370975], [8.937015, 8.938376, 3.591326], [7.151573, 7.152935, 7.156207], [7.145991, 8.938376, 8.941648], [8.937015, 7.147352, 8.941648], [8.937015, 8.938376, 7.150624]]}}, {"cell": "clean Σ5(210) tilt boundary", "dft_version": "0.2.0", "k_mesh": [5, 4, 2], "energy_eV": -583541.2245810655, "stress_GPa": [[1.6863, 0.0022, -0.0422], [0.0022, 2.2322, -0.0148], [-0.0422, -0.0148, 0.4077]], "total_site_moment_bohr_magnetons": 0.0, "start_made_by": "relaxation in the learned potential PET-OMat", "start_angstrom": {"symbols": ["Cu", "Cu", "Cu", "Cu", "Cu", "Cu", "Cu", "Cu", "Cu", "Cu", "Cu", "Cu", "Cu", "Cu", "Cu", "Cu", "Cu", "Cu", "Cu", "Cu", "Cu", "Cu", "Cu", "Cu", "Cu", "Cu", "Cu", "Cu", "Cu", "Cu", "Cu", "Cu", "Cu", "Cu", "Cu", "Cu", "Cu", "Cu", "Cu", "Cu", "Cu", "Cu", "Cu", "Cu", "Cu", "Cu", "Cu", "Cu", "Cu", "Cu", "Cu", "Cu", "Cu", "Cu", "Cu", "Cu", "Cu", "Cu", "Cu", "Cu", "Cu", "Cu", "Cu", "Cu", "Cu", "Cu", "Cu", "Cu", "Cu", "Cu", "Cu", "Cu", "Cu", "Cu", "Cu", "Cu", "Cu", "Cu", "Cu", "Cu", "Cu", "Cu", "Cu", "Cu", "Cu", "Cu", "Cu", "Cu"], "cell": [[7.1536, 0.0, 0.0], [0.0, 7.997968, -0.0], [1.758593, 0.866447, 18.300013]], "positions": [[3.562939, 0.94351, 14.136372], [5.345896, 2.512504, 15.267033], [3.558247, 4.099285, 15.811182], [3.557075, 1.659672, 16.693875], [5.344671, 3.305756, 17.542357], [7.162472, 0.019972, 0.011272], [1.796867, 1.599619, 0.7802], [3.584463, 3.245703, 1.628682], [3.583291, 0.806091, 2.511375], [1.795642, 2.392871, 3.055524], [1.790199, 7.960849, 4.186185], [5.35631, 2.478692, 12.999108], [3.5673, 4.066663, 12.468196], [3.568505, 1.630725, 11.571535], [5.35801, 3.269943, 10.727348], [1.781552, 0.850951, 9.980081], [3.570769, 2.452688, 9.161279], [5.359986, 4.054424, 8.342476], [1.783528, 1.635432, 7.595209], [3.573033, 3.27465, 6.751022], [3.574239, 0.838712, 5.854361], [1.785228, 2.426683, 5.32345], [5.351339, 4.942494, 14.136372], [7.134296, 6.511488, 15.267033], [5.346647, 8.098268, 15.811182], [5.345475, 5.658656, 16.693875], [7.133071, 7.30474, 17.542357], [1.797272, 4.018956, 0.011272], [3.585267, 5.598603, 0.7802], [5.372863, 7.244687, 1.628682], [5.371691, 4.805074, 2.511375], [3.584042, 6.391855, 3.055524], [3.578599, 3.961865, 4.186185], [7.14471, 6.477676, 12.999108], [5.3557, 8.065647, 12.468196], [5.356905, 5.629709, 11.571535], [7.14641, 7.268927, 10.727348], [3.569952, 4.849935, 9.980081], [5.359169, 6.451671, 9.161279], [7.148386, 8.053408, 8.342476], [3.571928, 5.634416, 7.595209], [5.361433, 7.273634, 6.751022], [5.362639, 4.837696, 5.854361], [3.573628, 6.425667, 5.32345], [7.139739, 0.94351, 14.136372], [1.769096, 2.512504, 15.267033], [7.135047, 4.099285, 15.811182], [7.133875, 1.659672, 16.693875], [1.767871, 3.305756, 17.542357], [3.585672, 0.019972, 0.011272], [5.373667, 1.599619, 0.7802], [7.161263, 3.245703, 1.628682], [7.160091, 0.806091, 2.511375], [5.372442, 2.392871, 3.055524], [5.366999, 7.960849, 4.186185], [1.77951, 2.478692, 12.999108], [7.1441, 4.066663, 12.468196], [7.145305, 1.630725, 11.571535], [1.78121, 3.269943, 10.727348], [5.358352, 0.850951, 9.980081], [7.147569, 2.452688, 9.161279], [1.783186, 4.054424, 8.342476], [5.360328, 1.635432, 7.595209], [7.149833, 3.27465, 6.751022], [7.151039, 0.838712, 5.854361], [5.362028, 2.426683, 5.32345], [1.774539, 4.942494, 14.136372], [3.557496, 6.511488, 15.267033], [1.769847, 8.098268, 15.811182], [1.768675, 5.658656, 16.693875], [3.556271, 7.30474, 17.542357], [5.374072, 4.018956, 0.011272], [7.162067, 5.598603, 0.7802], [1.796063, 7.244687, 1.628682], [1.794891, 4.805074, 2.511375], [7.160842, 6.391855, 3.055524], [7.155399, 3.961865, 4.186185], [3.56791, 6.477676, 12.999108], [1.7789, 8.065647, 12.468196], [1.780105, 5.629709, 11.571535], [3.56961, 7.268927, 10.727348], [7.146752, 4.849935, 9.980081], [1.782369, 6.451671, 9.161279], [3.571586, 8.053408, 8.342476], [7.148728, 5.634416, 7.595209], [1.784633, 7.273634, 6.751022], [1.785839, 4.837696, 5.854361], [7.150428, 6.425667, 5.32345]]}, "relaxed_by_dft_angstrom": {"symbols": ["Cu", "Cu", "Cu", "Cu", "Cu", "Cu", "Cu", "Cu", "Cu", "Cu", "Cu", "Cu", "Cu", "Cu", "Cu", "Cu", "Cu", "Cu", "Cu", "Cu", "Cu", "Cu", "Cu", "Cu", "Cu", "Cu", "Cu", "Cu", "Cu", "Cu", "Cu", "Cu", "Cu", "Cu", "Cu", "Cu", "Cu", "Cu", "Cu", "Cu", "Cu", "Cu", "Cu", "Cu", "Cu", "Cu", "Cu", "Cu", "Cu", "Cu", "Cu", "Cu", "Cu", "Cu", "Cu", "Cu", "Cu", "Cu", "Cu", "Cu", "Cu", "Cu", "Cu", "Cu", "Cu", "Cu", "Cu", "Cu", "Cu", "Cu", "Cu", "Cu", "Cu", "Cu", "Cu", "Cu", "Cu", "Cu", "Cu", "Cu", "Cu", "Cu", "Cu", "Cu", "Cu", "Cu", "Cu", "Cu"], "cell": [[7.1536, 0.0, 0.0], [0.0, 7.997968, 0.0], [1.758593, 0.866447, 18.300013]], "positions": [[3.562939, 0.94351, 14.136372], [5.345896, 2.512504, 15.267033], [3.558247, 4.099284, 15.811182], [3.557075, 1.659672, 16.693875], [5.344671, 3.305756, 17.542357], [7.162473, 0.019972, 0.011272], [1.796867, 1.599619, 0.7802], [3.584463, 3.245703, 1.628682], [3.583291, 0.806091, 2.511375], [1.795642, 2.392871, 3.055524], [1.790199, 7.960849, 4.186185], [5.35631, 2.478692, 12.999108], [3.5673, 4.066663, 12.468196], [3.568505, 1.630725, 11.571535], [5.35801, 3.269943, 10.727348], [1.781552, 0.850951, 9.980081], [3.570769, 2.452687, 9.161279], [5.359986, 4.054424, 8.342476], [1.783528, 1.635432, 7.595209], [3.573033, 3.27465, 6.751022], [3.574239, 0.838712, 5.854361], [1.785228, 2.426683, 5.32345], [5.351339, 4.942494, 14.136372], [7.134296, 6.511488, 15.267033], [5.346647, 8.098268, 15.811182], [5.345475, 5.658656, 16.693875], [7.133071, 7.30474, 17.542357], [1.797273, 4.018956, 0.011272], [3.585267, 5.598603, 0.7802], [5.372863, 7.244687, 1.628682], [5.371691, 4.805075, 2.511375], [3.584042, 6.391855, 3.055524], [3.578599, 3.961865, 4.186185], [7.14471, 6.477676, 12.999108], [5.3557, 8.065647, 12.468196], [5.356905, 5.629709, 11.571535], [7.14641, 7.268927, 10.727348], [3.569952, 4.849935, 9.980081], [5.359169, 6.451672, 9.161279], [7.148386, 8.053408, 8.342476], [3.571928, 5.634416, 7.595209], [5.361433, 7.273634, 6.751022], [5.362639, 4.837696, 5.854361], [3.573628, 6.425667, 5.32345], [7.139739, 0.94351, 14.136372], [1.769096, 2.512504, 15.267033], [7.135047, 4.099284, 15.811182], [7.133875, 1.659672, 16.693875], [1.767871, 3.305756, 17.542357], [3.585673, 0.019972, 0.011272], [5.373667, 1.599619, 0.7802], [7.161263, 3.245703, 1.628682], [7.160091, 0.806091, 2.511375], [5.372442, 2.392871, 3.055524], [5.366999, 7.960849, 4.186185], [1.77951, 2.478692, 12.999108], [7.1441, 4.066663, 12.468196], [7.145305, 1.630725, 11.571535], [1.78121, 3.269943, 10.727348], [5.358352, 0.850951, 9.980081], [7.147569, 2.452687, 9.161279], [1.783186, 4.054424, 8.342476], [5.360328, 1.635432, 7.595209], [7.149833, 3.27465, 6.751022], [7.151039, 0.838712, 5.854361], [5.362028, 2.426683, 5.32345], [1.774539, 4.942494, 14.136372], [3.557496, 6.511488, 15.267033], [1.769847, 8.098268, 15.811182], [1.768675, 5.658656, 16.693875], [3.556271, 7.30474, 17.542357], [5.374073, 4.018956, 0.011272], [7.162067, 5.598603, 0.7802], [1.796063, 7.244687, 1.628682], [1.794891, 4.805075, 2.511375], [7.160842, 6.391855, 3.055524], [7.155399, 3.961865, 4.186185], [3.56791, 6.477676, 12.999108], [1.7789, 8.065647, 12.468196], [1.780105, 5.629709, 11.571535], [3.56961, 7.268927, 10.727348], [7.146752, 4.849935, 9.980081], [1.782369, 6.451672, 9.161279], [3.571586, 8.053408, 8.342476], [7.148728, 5.634416, 7.595209], [1.784633, 7.273634, 6.751022], [1.785839, 4.837696, 5.854361], [7.150428, 6.425667, 5.32345]]}}, {"cell": "Σ5(210) tilt boundary with one Mg", "site": "in place of one Cu, 0.0 Å from site 3, 12 neighbours at 2.67–2.77 Å and the next at 3.48", "energy_from_the_grain_eV": -0.618, "k_mesh": [5, 4, 2], "energy_eV": -578836.9678464569, "stress_GPa": [[0.926, 0.0045, -0.0654], [0.0045, 1.4356, 0.024], [-0.0654, 0.024, -0.8079]], "total_site_moment_bohr_magnetons": 0.0, "start_made_by": "relaxation in the learned potential PET-OMat", "start_angstrom": {"symbols": ["Cu", "Cu", "Cu", "Cu", "Cu", "Cu", "Cu", "Cu", "Cu", "Cu", "Cu", "Cu", "Cu", "Cu", "Cu", "Cu", "Cu", "Cu", "Cu", "Cu", "Cu", "Cu", "Cu", "Cu", "Cu", "Cu", "Cu", "Cu", "Cu", "Cu", "Cu", "Cu", "Cu", "Cu", "Cu", "Cu", "Cu", "Cu", "Cu", "Cu", "Cu", "Cu", "Cu", "Cu", "Cu", "Cu", "Cu", "Cu", "Cu", "Cu", "Cu", "Cu", "Cu", "Cu", "Cu", "Cu", "Cu", "Cu", "Cu", "Cu", "Cu", "Cu", "Cu", "Cu", "Cu", "Cu", "Cu", "Cu", "Cu", "Cu", "Cu", "Cu", "Cu", "Cu", "Cu", "Cu", "Mg", "Cu", "Cu", "Cu", "Cu", "Cu", "Cu", "Cu", "Cu", "Cu", "Cu", "Cu"], "cell": [[7.1536, 0.0, 0.0], [0.0, 7.997968, 0.0], [1.758593, 0.866447, 18.300013]], "positions": [[3.563885, 0.94094, 14.141202], [5.346463, 2.502682, 15.266772], [3.558499, 4.093375, 15.788453], [3.553858, 1.658957, 16.687592], [5.344716, 3.305096, 17.522533], [7.162372, 0.028959, 0.014902], [1.795845, 1.605347, 0.767755], [3.584058, 3.253455, 1.576843], [3.582439, 0.7768, 2.470774], [1.864391, 2.38854, 3.04736], [1.80466, 7.972523, 4.190916], [5.355382, 2.475995, 13.007954], [3.567258, 4.064556, 12.484926], [3.568685, 1.625557, 11.589479], [5.358222, 3.27011, 10.751309], [1.779899, 0.851127, 10.003313], [3.570815, 2.450596, 9.195807], [5.362679, 4.055457, 8.3874], [1.782343, 1.638596, 7.622811], [3.573316, 3.277986, 6.816308], [3.574802, 0.80402, 5.906068], [1.85599, 2.415296, 5.346504], [5.351596, 4.944866, 14.13598], [7.135087, 6.511321, 15.266276], [5.346202, 8.093724, 15.809322], [5.345511, 5.658292, 16.678443], [7.142067, 7.3109, 17.535399], [1.79528, 4.01919, -0.027441], [3.584832, 5.619795, 0.747138], [5.375943, 7.258312, 1.618719], [5.347491, 4.818288, 2.42215], [3.583803, 6.390012, 3.053517], [3.578696, 4.005071, 4.191573], [7.144068, 6.476659, 13.003455], [5.355013, 8.062401, 12.484423], [5.357571, 5.630008, 11.582903], [7.146345, 7.271748, 10.739867], [3.570052, 4.852771, 10.00522], [5.365447, 6.457932, 9.179181], [7.148578, 8.060667, 8.353007], [3.572133, 5.655212, 7.636085], [5.36544, 7.283814, 6.769698], [5.337234, 4.84837, 5.951882], [3.57337, 6.419201, 5.331589], [7.139593, 0.940454, 14.142407], [1.768987, 2.504614, 15.26259], [7.135106, 4.093909, 15.788252], [7.13703, 1.65858, 16.687627], [1.767611, 3.30311, 17.520287], [3.585542, 0.027157, -0.007124], [5.374133, 1.605162, 0.767813], [7.160958, 3.22906, 1.593693], [7.15982, 0.854581, 2.537166], [5.302012, 2.387479, 3.047042], [5.352597, 7.971645, 4.191048], [1.780206, 2.475461, 13.005211], [7.144131, 4.064149, 12.485514], [7.144883, 1.625737, 11.592989], [1.780465, 3.270406, 10.750082], [5.360073, 0.850994, 10.003133], [7.147269, 2.448165, 9.197962], [1.780403, 4.055922, 8.387216], [5.361661, 1.638222, 7.622342], [7.149861, 3.254704, 6.797482], [7.15113, 0.881502, 5.841851], [5.292906, 2.416316, 5.346194], [1.774811, 4.944854, 14.13503], [3.556532, 6.510564, 15.266256], [1.770143, 8.095579, 15.807403], [1.768441, 5.657383, 16.681133], [3.547114, 7.311124, 17.535151], [5.375786, 4.01911, -0.027201], [7.161842, 5.598461, 0.775379], [1.792175, 7.258114, 1.618581], [1.81879, 4.818324, 2.422784], [7.160291, 6.436847, 3.045305], [7.155214, 3.94294, 4.191954], [3.568069, 6.475575, 13.003377], [1.779358, 8.061897, 12.484669], [1.779291, 5.629755, 11.583289], [3.569487, 7.269293, 10.739992], [7.146596, 4.852551, 10.002384], [1.776106, 6.457876, 9.179232], [3.571671, 8.061313, 8.370103], [7.148631, 5.635243, 7.609282], [1.780794, 7.284498, 6.769557], [1.811236, 4.847731, 5.952922], [7.15112, 6.462777, 5.33898]]}, "relaxed_by_dft_angstrom": {"symbols": ["Cu", "Cu", "Cu", "Cu", "Cu", "Cu", "Cu", "Cu", "Cu", "Cu", "Cu", "Cu", "Cu", "Cu", "Cu", "Cu", "Cu", "Cu", "Cu", "Cu", "Cu", "Cu", "Cu", "Cu", "Cu", "Cu", "Cu", "Cu", "Cu", "Cu", "Cu", "Cu", "Cu", "Cu", "Cu", "Cu", "Cu", "Cu", "Cu", "Cu", "Cu", "Cu", "Cu", "Cu", "Cu", "Cu", "Cu", "Cu", "Cu", "Cu", "Cu", "Cu", "Cu", "Cu", "Cu", "Cu", "Cu", "Cu", "Cu", "Cu", "Cu", "Cu", "Cu", "Cu", "Cu", "Cu", "Cu", "Cu", "Cu", "Cu", "Cu", "Cu", "Cu", "Cu", "Cu", "Cu", "Mg", "Cu", "Cu", "Cu", "Cu", "Cu", "Cu", "Cu", "Cu", "Cu", "Cu", "Cu"], "cell": [[7.1536, 0.0, 0.0], [0.0, 7.997968, 0.0], [1.758593, 0.866447, 18.300013]], "positions": [[3.563492, 0.929611, 14.140444], [5.346484, 2.494864, 15.263686], [3.558961, 4.087203, 15.801904], [3.553612, 1.655753, 16.684834], [5.344637, 3.302366, 17.520398], [7.162083, 0.030156, 0.015344], [1.795981, 1.609166, 0.766228], [3.583411, 3.259343, 1.571487], [3.582232, 0.782061, 2.453002], [1.873291, 2.394267, 3.047982], [1.804921, 7.983184, 4.191648], [5.354884, 2.470035, 13.008952], [3.567487, 4.058432, 12.472585], [3.569216, 1.622853, 11.591869], [5.358607, 3.266411, 10.751039], [1.779477, 0.850168, 10.005564], [3.570995, 2.45085, 9.196527], [5.36398, 4.056997, 8.388977], [1.783825, 1.642125, 7.625034], [3.573752, 3.283077, 6.819532], [3.574427, 0.805429, 5.921827], [1.864226, 2.416265, 5.34747], [5.351116, 4.932607, 14.135324], [7.135818, 6.50347, 15.263696], [5.347056, 8.086898, 15.8213], [5.345833, 5.656442, 16.677245], [7.142949, 7.308215, 17.534827], [1.794306, 4.020112, -0.02943], [3.584448, 5.625286, 0.746542], [5.377299, 7.26237, 1.619035], [5.345172, 4.826564, 2.409149], [3.583298, 6.399945, 3.054866], [3.578304, 4.016428, 4.192047], [7.144752, 6.470554, 13.004588], [5.355272, 8.055997, 12.474421], [5.357669, 5.627435, 11.585848], [7.146312, 7.269184, 10.739705], [3.570256, 4.852502, 10.005791], [5.366505, 6.458288, 9.179355], [7.148623, 8.062175, 8.350865], [3.572341, 5.660032, 7.637155], [5.366866, 7.286388, 6.768582], [5.335841, 4.852021, 5.964068], [3.573786, 6.422928, 5.331497], [7.139501, 0.930482, 14.141038], [1.769762, 2.498382, 15.258888], [7.135239, 4.086972, 15.800978], [7.137715, 1.655982, 16.685147], [1.768246, 3.299738, 17.518401], [3.585301, 0.028013, -0.008359], [5.373121, 1.609694, 0.765913], [7.160504, 3.232072, 1.591953], [7.159023, 0.866159, 2.525157], [5.291502, 2.394131, 3.047405], [5.351547, 7.983653, 4.191715], [1.780607, 2.469182, 13.005495], [7.143879, 4.057895, 12.474198], [7.144516, 1.623443, 11.596008], [1.780565, 3.266645, 10.749749], [5.360618, 0.849817, 10.005164], [7.147626, 2.447883, 9.198381], [1.779659, 4.057079, 8.38872], [5.360751, 1.641927, 7.624777], [7.150062, 3.256213, 6.798072], [7.151608, 0.888268, 5.853909], [5.284748, 2.416165, 5.346749], [1.774934, 4.932687, 14.135053], [3.557031, 6.503287, 15.263834], [1.770176, 8.089947, 15.819747], [1.768763, 5.655469, 16.679593], [3.546451, 7.308333, 17.534821], [5.376441, 4.020126, -0.029939], [7.161375, 5.601384, 0.777402], [1.790164, 7.261797, 1.618978], [1.820245, 4.82665, 2.41075], [7.159577, 6.448695, 3.048606], [7.155125, 3.942833, 4.192495], [3.567656, 6.469633, 13.004563], [1.779392, 8.055572, 12.473489], [1.779396, 5.62668, 11.585516], [3.569606, 7.265836, 10.739811], [7.146514, 4.852503, 10.0044], [1.775401, 6.458268, 9.179325], [3.571779, 8.062273, 8.370406], [7.149118, 5.637371, 7.608771], [1.779657, 7.28682, 6.768628], [1.812711, 4.852184, 5.964949], [7.150802, 6.469061, 5.338239]]}}, {"cell": "Σ5(210) tilt boundary with one Mg", "site": "in place of one Cu, 0.5 Å from site 2, 15 neighbours at 2.52–3.14 Å and the next at 3.60", "energy_from_the_grain_eV": -0.525, "k_mesh": [5, 4, 2], "energy_eV": -578836.8982628813, "stress_GPa": [[0.845, 0.0026, -0.0647], [0.0026, 1.0406, -0.4328], [-0.0647, -0.4328, -0.0266]], "total_site_moment_bohr_magnetons": 0.0, "start_made_by": "relaxation in the learned potential PET-OMat", "start_angstrom": {"symbols": ["Cu", "Cu", "Cu", "Cu", "Cu", "Cu", "Cu", "Cu", "Cu", "Cu", "Cu", "Cu", "Cu", "Cu", "Cu", "Cu", "Cu", "Cu", "Cu", "Cu", "Cu", "Cu", "Cu", "Cu", "Cu", "Cu", "Cu", "Cu", "Cu", "Cu", "Cu", "Cu", "Cu", "Cu", "Cu", "Cu", "Cu", "Cu", "Cu", "Cu", "Cu", "Cu", "Cu", "Cu", "Cu", "Cu", "Cu", "Cu", "Cu", "Cu", "Cu", "Cu", "Cu", "Cu", "Cu", "Cu", "Cu", "Cu", "Cu", "Cu", "Cu", "Cu", "Cu", "Cu", "Cu", "Cu", "Cu", "Cu", "Cu", "Cu", "Cu", "Cu", "Cu", "Cu", "Cu", "Cu", "Cu", "Cu", "Cu", "Cu", "Cu", "Cu", "Cu", "Cu", "Cu", "Cu", "Mg", "Cu"], "cell": [[7.1536, 0.0, 0.0], [0.0, 7.997968, 0.0], [1.758593, 0.866447, 18.300013]], "positions": [[3.564536, 0.940461, 14.139802], [5.346416, 2.399423, 15.274098], [3.55848, 3.986286, 15.790483], [3.556981, 1.536931, 16.697237], [5.34244, 3.176464, 17.537525], [7.163165, -0.117766, 0.016104], [1.79587, 1.453419, 0.781806], [3.5798, 3.090467, 1.603813], [3.567903, 0.649795, 2.494011], [1.794411, 2.238758, 3.067184], [1.78935, 7.89392, 4.215743], [5.356545, 2.573733, 13.012122], [3.566012, 4.161051, 12.461174], [3.569228, 1.734117, 11.586169], [5.357978, 3.381547, 10.735477], [1.781773, 0.970081, 10.006339], [3.567957, 2.585641, 9.177508], [5.360122, 4.190811, 8.342812], [1.783554, 1.783654, 7.623148], [3.573202, 3.404525, 6.749689], [3.572019, 0.99422, 5.903614], [1.78561, 2.500958, 5.329159], [5.351631, 4.939286, 14.144807], [7.133966, 6.402756, 15.29508], [5.346004, 7.985788, 15.800178], [5.344551, 5.543024, 16.711028], [7.132579, 7.182465, 17.569155], [1.796631, 3.886991, 0.004665], [3.58019, 5.469626, 0.810043], [5.371855, 7.101245, 1.670904], [5.370821, 4.666879, 2.455728], [3.576033, 6.214905, 3.134814], [3.655778, 3.783469, 4.098096], [7.144861, 6.56617, 13.031013], [5.355471, 8.157503, 12.469124], [5.357216, 5.727135, 11.596272], [7.1527, 7.373783, 10.75958], [3.567976, 4.967778, 9.986038], [5.359057, 6.569075, 9.21303], [7.167797, 8.184001, 8.387249], [3.579004, 5.76388, 7.597088], [5.362604, 7.442696, 6.880157], [5.361771, 4.925267, 5.796732], [3.714094, 6.673303, 5.371425], [7.138125, 0.940897, 14.140106], [1.769789, 2.398697, 15.274977], [7.135271, 3.986167, 15.791329], [7.133915, 1.534677, 16.69519], [1.769131, 3.176769, 17.537781], [3.583997, -0.117472, 0.01675], [5.373031, 1.450936, 0.771683], [7.164107, 3.090518, 1.604168], [7.173192, 0.650108, 2.493789], [5.371009, 2.242428, 3.036903], [5.367684, 8.029482, 4.164015], [1.779511, 2.572774, 13.013978], [7.145393, 4.161049, 12.46078], [7.144806, 1.734308, 11.585766], [1.781171, 3.382777, 10.739907], [5.358597, 0.965327, 10.000891], [7.150715, 2.58585, 9.177227], [1.784045, 4.194367, 8.331005], [5.360991, 1.781036, 7.638464], [7.150892, 3.405621, 6.749344], [7.153667, 0.992229, 5.903062], [5.36393, 2.49107, 5.333529], [1.773905, 4.940396, 14.144629], [3.558315, 6.401664, 15.292087], [1.77037, 7.984966, 15.798036], [1.769202, 5.543415, 16.710644], [3.555734, 7.182404, 17.563703], [5.3736, 3.885567, -0.000854], [7.165443, 5.469533, 0.810069], [1.795054, 7.088678, 1.663789], [1.794061, 4.640338, 2.507608], [7.166623, 6.215074, 3.134564], [7.078467, 3.784345, 4.099048], [3.567543, 6.565873, 13.029076], [1.778652, 8.158705, 12.475834], [1.779752, 5.731378, 11.590254], [3.562993, 7.374096, 10.759005], [7.149007, 4.967474, 9.985922], [1.782575, 6.566272, 9.173887], [3.552951, 8.183974, 8.38646], [7.142231, 5.763749, 7.597951], [1.784942, 7.411052, 6.766893], [1.789043, 5.060421, 5.453789], [7.012838, 6.669147, 5.371433]]}, "relaxed_by_dft_angstrom": {"symbols": ["Cu", "Cu", "Cu", "Cu", "Cu", "Cu", "Cu", "Cu", "Cu", "Cu", "Cu", "Cu", "Cu", "Cu", "Cu", "Cu", "Cu", "Cu", "Cu", "Cu", "Cu", "Cu", "Cu", "Cu", "Cu", "Cu", "Cu", "Cu", "Cu", "Cu", "Cu", "Cu", "Cu", "Cu", "Cu", "Cu", "Cu", "Cu", "Cu", "Cu", "Cu", "Cu", "Cu", "Cu", "Cu", "Cu", "Cu", "Cu", "Cu", "Cu", "Cu", "Cu", "Cu", "Cu", "Cu", "Cu", "Cu", "Cu", "Cu", "Cu", "Cu", "Cu", "Cu", "Cu", "Cu", "Cu", "Cu", "Cu", "Cu", "Cu", "Cu", "Cu", "Cu", "Cu", "Cu", "Cu", "Cu", "Cu", "Cu", "Cu", "Cu", "Cu", "Cu", "Cu", "Cu", "Cu", "Mg", "Cu"], "cell": [[7.1536, 0.0, 0.0], [0.0, 7.997968, 0.0], [1.758593, 0.866447, 18.300013]], "positions": [[3.564224, 0.929872, 14.138608], [5.346884, 2.392351, 15.270039], [3.558439, 3.980884, 15.799772], [3.55692, 1.534483, 16.696038], [5.342241, 3.173434, 17.534098], [7.163838, -0.117208, 0.018848], [1.795605, 1.458418, 0.781494], [3.579429, 3.093489, 1.60129], [3.565341, 0.658867, 2.484432], [1.794536, 2.249798, 3.069053], [1.789877, 7.896658, 4.217592], [5.356847, 2.568824, 13.012056], [3.566676, 4.155347, 12.450159], [3.570405, 1.732476, 11.588335], [5.357977, 3.378578, 10.733098], [1.781888, 0.971644, 10.010294], [3.566657, 2.586709, 9.176711], [5.360263, 4.19313, 8.344587], [1.783996, 1.785735, 7.624228], [3.573636, 3.405149, 6.748972], [3.574403, 0.995613, 5.922208], [1.785587, 2.49161, 5.326795], [5.352305, 4.930772, 14.141085], [7.134653, 6.399321, 15.293038], [5.346304, 7.980267, 15.816559], [5.344445, 5.539621, 16.70767], [7.132951, 7.180417, 17.569893], [1.79674, 3.88754, 0.002517], [3.579329, 5.473495, 0.808776], [5.372031, 7.105748, 1.673696], [5.370594, 4.674256, 2.439303], [3.574833, 6.223162, 3.138067], [3.664789, 3.79028, 4.092355], [7.144438, 6.559054, 13.032223], [5.355743, 8.151739, 12.459892], [5.357726, 5.72524, 11.598045], [7.153219, 7.370579, 10.759269], [3.566852, 4.967747, 9.989112], [5.359362, 6.56771, 9.214512], [7.170493, 8.185454, 8.390409], [3.580582, 5.76768, 7.600095], [5.362557, 7.448248, 6.890928], [5.362406, 4.924378, 5.818177], [3.727737, 6.679295, 5.372435], [7.137745, 0.930157, 14.137962], [1.76921, 2.392746, 15.270851], [7.135241, 3.981263, 15.802842], [7.134091, 1.532225, 16.694239], [1.769991, 3.173711, 17.534676], [3.582968, -0.117192, 0.018369], [5.372956, 1.454413, 0.769801], [7.164188, 3.093471, 1.60199], [7.175438, 0.659094, 2.486596], [5.370021, 2.250189, 3.0341], [5.365909, 8.038859, 4.158318], [1.779801, 2.567009, 13.013293], [7.145177, 4.155325, 12.449156], [7.143903, 1.732373, 11.587942], [1.781644, 3.380077, 10.738763], [5.358796, 0.965158, 10.000523], [7.152375, 2.586729, 9.176739], [1.783911, 4.196164, 8.331842], [5.360802, 1.786904, 7.640114], [7.150369, 3.405354, 6.749328], [7.151121, 0.994767, 5.922126], [5.363564, 2.486519, 5.330031], [1.773364, 4.932424, 14.141386], [3.558146, 6.398142, 15.288829], [1.770139, 7.980337, 15.814828], [1.769781, 5.539432, 16.708373], [3.555628, 7.179491, 17.562779], [5.373562, 3.885676, -0.003452], [7.165832, 5.473538, 0.80936], [1.794647, 7.092159, 1.665116], [1.79392, 4.648404, 2.495345], [7.167364, 6.22259, 3.138414], [7.068788, 3.789479, 4.092294], [3.568667, 6.558809, 13.029369], [1.778654, 8.15267, 12.466745], [1.779735, 5.730179, 11.593657], [3.563052, 7.370999, 10.758238], [7.150566, 4.967511, 9.98821], [1.78278, 6.565976, 9.173462], [3.55042, 8.185547, 8.389478], [7.140961, 5.767575, 7.599748], [1.78485, 7.415052, 6.764761], [1.787656, 5.066882, 5.446642], [6.998716, 6.677604, 5.371747]]}}, {"cell": "Σ5(210) tilt boundary with one Mg", "site": "in place of one Cu, 0.0 Å from site 4, 12 neighbours at 2.53–2.69 Å and the next at 3.36", "energy_from_the_grain_eV": -0.109, "k_mesh": [5, 4, 2], "energy_eV": -578836.4704536153, "stress_GPa": [[0.9478, 0.003, -0.0593], [0.003, 1.3954, 0.0014], [-0.0593, 0.0014, -0.5195]], "total_site_moment_bohr_magnetons": 0.0, "start_made_by": "relaxation in the learned potential PET-OMat", "start_angstrom": {"symbols": ["Cu", "Cu", "Cu", "Cu", "Cu", "Cu", "Cu", "Cu", "Cu", "Cu", "Cu", "Cu", "Cu", "Cu", "Cu", "Cu", "Cu", "Cu", "Cu", "Cu", "Cu", "Cu", "Cu", "Cu", "Cu", "Cu", "Cu", "Cu", "Cu", "Cu", "Cu", "Cu", "Cu", "Cu", "Cu", "Cu", "Cu", "Cu", "Cu", "Cu", "Cu", "Cu", "Cu", "Cu", "Cu", "Cu", "Cu", "Cu", "Cu", "Cu", "Cu", "Cu", "Cu", "Cu", "Cu", "Cu", "Cu", "Cu", "Cu", "Cu", "Cu", "Cu", "Cu", "Cu", "Cu", "Cu", "Cu", "Cu", "Cu", "Cu", "Cu", "Cu", "Cu", "Mg", "Cu", "Cu", "Cu", "Cu", "Cu", "Cu", "Cu", "Cu", "Cu", "Cu", "Cu", "Cu", "Cu", "Cu"], "cell": [[7.1536, 0.0, 0.0], [0.0, 7.997968, 0.0], [1.758593, 0.866447, 18.300013]], "positions": [[3.563243, 0.947584, 14.129936], [5.332849, 2.519336, 15.260485], [3.558502, 4.1082, 15.816882], [3.557829, 1.656701, 16.693641], [5.343386, 3.317012, 17.531902], [7.138036, 0.035172, -0.025831], [1.797631, 1.636295, 0.753048], [3.570346, 3.225872, 1.631367], [3.647654, 0.803454, 2.573153], [1.796382, 2.311572, 3.061715], [1.78885, 7.969631, 4.258988], [5.355899, 2.483031, 12.996359], [3.567304, 4.069214, 12.467714], [3.567676, 1.635948, 11.573967], [5.357775, 3.276865, 10.73073], [1.780983, 0.860103, 9.986673], [3.569811, 2.463593, 9.169318], [5.359424, 4.065543, 8.351422], [1.783179, 1.651651, 7.605339], [3.572715, 3.290937, 6.762805], [3.5733, 0.858359, 5.882331], [1.784864, 2.44751, 5.330968], [5.346371, 4.94609, 14.131221], [7.135211, 6.510121, 15.255228], [5.349534, 8.099648, 15.78479], [5.346761, 5.664175, 16.680484], [7.134046, 7.306219, 17.518948], [1.797653, 4.053388, 0.019359], [3.617008, 5.576532, 0.773045], [5.373728, 7.241379, 1.607027], [5.372485, 4.752689, 2.453605], [3.67326, 6.333625, 3.098699], [3.590937, 3.947099, 4.202694], [7.144064, 6.482261, 12.994427], [5.356165, 8.070561, 12.47177], [5.357763, 5.633591, 11.574597], [7.145476, 7.276963, 10.732407], [3.569776, 4.856958, 9.990028], [5.358653, 6.459755, 9.174147], [7.146555, 8.065912, 8.358339], [3.571203, 5.643639, 7.614397], [5.360726, 7.283064, 6.774905], [5.36234, 4.858457, 5.862624], [3.560635, 6.447566, 5.356676], [7.140407, 0.95482, 14.129722], [1.783283, 2.519057, 15.260824], [7.135494, 4.099522, 15.786671], [7.134058, 1.677298, 16.665858], [1.770131, 3.316909, 17.532151], [3.611468, 0.034679, -0.02557], [5.374194, 1.60785, 0.786864], [7.175503, 3.224628, 1.631761], [7.095859, 0.803794, 2.575894], [5.371684, 2.419039, 3.076459], [5.366625, 7.959472, 4.242206], [1.779095, 2.483082, 12.99651], [7.143533, 4.070578, 12.474651], [7.145288, 1.637086, 11.573363], [1.780198, 3.276979, 10.730424], [5.358233, 0.860183, 9.989841], [7.147569, 2.463611, 9.168653], [1.782625, 4.06661, 8.350995], [5.359769, 1.648297, 7.610873], [7.149261, 3.291156, 6.762861], [7.151033, 0.858567, 5.882549], [5.361936, 2.437111, 5.343022], [1.780331, 4.945583, 14.13081], [3.557637, 6.509733, 15.246653], [1.767907, 8.100011, 15.785807], [1.768521, 5.664037, 16.680765], [3.556981, 7.304683, 17.50789], [5.374693, 3.995999, -0.020365], [7.131246, 5.576007, 0.773702], [1.795801, 7.241629, 1.678917], [1.794309, 4.751983, 2.582102], [7.072671, 6.334221, 3.099488], [7.142803, 3.947379, 4.202838], [3.567726, 6.481664, 12.987571], [1.77782, 8.070359, 12.469995], [1.778473, 5.632697, 11.576232], [3.569466, 7.277914, 10.730253], [7.146068, 4.856281, 9.990797], [1.781606, 6.458771, 9.178773], [3.572727, 8.066009, 8.357836], [7.148273, 5.643661, 7.615212], [1.784185, 7.284135, 6.791394], [1.78531, 4.84958, 5.8581], [7.162412, 6.447733, 5.358038]]}, "relaxed_by_dft_angstrom": {"symbols": ["Cu", "Cu", "Cu", "Cu", "Cu", "Cu", "Cu", "Cu", "Cu", "Cu", "Cu", "Cu", "Cu", "Cu", "Cu", "Cu", "Cu", "Cu", "Cu", "Cu", "Cu", "Cu", "Cu", "Cu", "Cu", "Cu", "Cu", "Cu", "Cu", "Cu", "Cu", "Cu", "Cu", "Cu", "Cu", "Cu", "Cu", "Cu", "Cu", "Cu", "Cu", "Cu", "Cu", "Cu", "Cu", "Cu", "Cu", "Cu", "Cu", "Cu", "Cu", "Cu", "Cu", "Cu", "Cu", "Cu", "Cu", "Cu", "Cu", "Cu", "Cu", "Cu", "Cu", "Cu", "Cu", "Cu", "Cu", "Cu", "Cu", "Cu", "Cu", "Cu", "Cu", "Mg", "Cu", "Cu", "Cu", "Cu", "Cu", "Cu", "Cu", "Cu", "Cu", "Cu", "Cu", "Cu", "Cu", "Cu"], "cell": [[7.1536, 0.0, 0.0], [0.0, 7.997968, 0.0], [1.758593, 0.866447, 18.300013]], "positions": [[3.563396, 0.9373, 14.13061], [5.333013, 2.512177, 15.259265], [3.55897, 4.102137, 15.829814], [3.557829, 1.657011, 16.693423], [5.343974, 3.315361, 17.532012], [7.135335, 0.036794, -0.027494], [1.797213, 1.642408, 0.752721], [3.571621, 3.227724, 1.632], [3.651564, 0.812084, 2.558651], [1.795983, 2.314604, 3.063642], [1.787917, 7.980154, 4.264989], [5.355747, 2.478063, 12.998286], [3.567503, 4.064037, 12.458014], [3.567654, 1.633023, 11.576927], [5.357961, 3.272907, 10.730209], [1.78063, 0.859447, 9.987585], [3.569798, 2.463489, 9.17003], [5.359534, 4.067067, 8.350275], [1.78342, 1.654791, 7.605515], [3.57225, 3.293744, 6.761879], [3.574896, 0.862928, 5.892429], [1.784668, 2.449906, 5.330042], [5.346924, 4.935276, 14.13125], [7.135062, 6.503611, 15.252093], [5.349011, 8.093143, 15.799232], [5.346674, 5.663131, 16.679032], [7.134133, 7.302818, 17.518317], [1.79734, 4.054518, 0.016654], [3.616034, 5.578339, 0.771872], [5.37311, 7.240963, 1.608059], [5.372345, 4.758519, 2.443111], [3.674603, 6.336843, 3.102803], [3.583823, 3.956506, 4.201615], [7.144546, 6.476969, 12.994719], [5.356581, 8.065525, 12.460104], [5.357727, 5.630367, 11.577071], [7.145969, 7.273875, 10.731957], [3.57006, 4.856318, 9.991191], [5.359093, 6.460268, 9.174655], [7.146411, 8.06654, 8.356741], [3.571702, 5.647319, 7.61532], [5.360603, 7.285778, 6.77263], [5.361887, 4.864077, 5.871371], [3.559013, 6.451731, 5.355631], [7.140135, 0.944093, 14.130025], [1.784017, 2.511797, 15.259121], [7.13582, 4.094217, 15.802101], [7.13448, 1.674842, 16.663302], [1.770113, 3.315342, 17.531845], [3.613677, 0.036407, -0.026978], [5.373617, 1.612181, 0.787555], [7.173883, 3.226631, 1.632084], [7.091503, 0.81248, 2.560514], [5.371399, 2.427424, 3.081959], [5.366726, 7.967835, 4.240625], [1.779276, 2.478474, 12.998377], [7.143655, 4.064766, 12.464343], [7.145379, 1.634198, 11.576738], [1.780548, 3.273362, 10.73064], [5.358484, 0.85951, 9.990628], [7.147977, 2.463476, 9.169328], [1.782919, 4.067465, 8.351359], [5.359752, 1.652154, 7.611799], [7.14987, 3.294183, 6.76173], [7.149306, 0.86275, 5.893629], [5.362095, 2.444259, 5.344043], [1.779404, 4.934605, 14.131193], [3.558833, 6.501095, 15.242042], [1.769177, 8.093045, 15.798572], [1.769031, 5.663224, 16.678203], [3.556696, 7.303455, 17.502947], [5.374686, 3.998424, -0.019914], [7.13124, 5.577954, 0.772187], [1.795871, 7.247686, 1.680784], [1.793758, 4.752836, 2.560532], [7.070287, 6.337865, 3.103006], [7.148628, 3.957544, 4.201843], [3.567716, 6.477531, 12.987431], [1.77788, 8.065603, 12.459955], [1.778748, 5.629528, 11.57795], [3.569137, 7.274757, 10.72966], [7.14595, 4.855506, 9.992422], [1.781744, 6.458888, 9.178938], [3.572807, 8.066766, 8.357027], [7.148403, 5.647089, 7.616212], [1.78444, 7.288, 6.789783], [1.78551, 4.853394, 5.872951], [7.164097, 6.451441, 5.356972]]}}, {"cell": "clean Σ9(221) tilt boundary", "dft_version": "0.2.0", "k_mesh": [4, 4, 2], "energy_eV": -636592.3994712739, "stress_GPa": [[0.9708, -0.0, -0.0], [-0.0, -0.3315, -0.0619], [-0.0, -0.0619, -0.0917]], "total_site_moment_bohr_magnetons": 0.0, "start_made_by": "relaxation in the learned potential PET-OMat", "start_angstrom": {"symbols": ["Cu", "Cu", "Cu", "Cu", "Cu", "Cu", "Cu", "Cu", "Cu", "Cu", "Cu", "Cu", "Cu", "Cu", "Cu", "Cu", "Cu", "Cu", "Cu", "Cu", "Cu", "Cu", "Cu", "Cu", "Cu", "Cu", "Cu", "Cu", "Cu", "Cu", "Cu", "Cu", "Cu", "Cu", "Cu", "Cu", "Cu", "Cu", "Cu", "Cu", "Cu", "Cu", "Cu", "Cu", "Cu", "Cu", "Cu", "Cu", "Cu", "Cu", "Cu", "Cu", "Cu", "Cu", "Cu", "Cu", "Cu", "Cu", "Cu", "Cu", "Cu", "Cu", "Cu", "Cu", "Cu", "Cu", "Cu", "Cu", "Cu", "Cu", "Cu", "Cu", "Cu", "Cu", "Cu", "Cu", "Cu", "Cu", "Cu", "Cu", "Cu", "Cu", "Cu", "Cu", "Cu", "Cu", "Cu", "Cu", "Cu", "Cu", "Cu", "Cu", "Cu", "Cu", "Cu", "Cu"], "cell": [[7.587539, -0.0, -0.0], [-0.0, 7.587539, -0.0], [-0.0, 2.402721, 19.598203]], "positions": [[5.68812, 9.375625, 15.15162], [6.95271, 3.921961, 15.783178], [5.68812, 6.052104, 16.300645], [6.95271, 8.132839, 16.919518], [5.68812, 2.650113, 17.546011], [6.95271, 4.77967, 18.116128], [5.68812, 6.873918, 18.711357], [6.95271, 8.972831, 19.317715], [0.629761, 1.107482, 0.306869], [1.894351, 3.206395, 0.913228], [0.629761, 5.300643, 1.508456], [1.894351, 7.430201, 2.078573], [0.629761, 1.947474, 2.705067], [1.894351, 4.02821, 3.323939], [0.629761, 6.158352, 3.841406], [1.894351, 0.704688, 4.472964], [6.95271, 7.332763, 14.467547], [6.95271, 3.095107, 13.490438], [5.68812, 5.159107, 13.942937], [0.629761, 6.926762, 12.363475], [6.95271, 8.973816, 11.868933], [0.629761, 3.618457, 11.425226], [6.95271, 5.651525, 10.679329], [0.629761, 7.741264, 10.023437], [6.95271, 2.33905, 9.601147], [0.629761, 4.428788, 8.945255], [6.95271, 6.461857, 8.199358], [0.629761, 1.106497, 7.755652], [6.95271, 3.153552, 7.26111], [1.894351, 4.921206, 5.681647], [0.629761, 6.985206, 6.134146], [0.629761, 2.74755, 5.157038], [0.629761, 9.375625, 15.15162], [1.894351, 3.921961, 15.783178], [0.629761, 6.052104, 16.300645], [1.894351, 8.132839, 16.919518], [0.629761, 2.650113, 17.546011], [1.894351, 4.77967, 18.116128], [0.629761, 6.873918, 18.711357], [1.894351, 8.972831, 19.317715], [3.15894, 1.107482, 0.306869], [4.42353, 3.206395, 0.913228], [3.15894, 5.300643, 1.508456], [4.42353, 7.430201, 2.078573], [3.15894, 1.947474, 2.705067], [4.42353, 4.02821, 3.323939], [3.15894, 6.158352, 3.841406], [4.42353, 0.704688, 4.472964], [1.894351, 7.332763, 14.467547], [1.894351, 3.095107, 13.490438], [0.629761, 5.159107, 13.942937], [3.15894, 6.926762, 12.363475], [1.894351, 8.973816, 11.868933], [3.15894, 3.618457, 11.425226], [1.894351, 5.651525, 10.679329], [3.15894, 7.741264, 10.023437], [1.894351, 2.33905, 9.601147], [3.15894, 4.428788, 8.945255], [1.894351, 6.461857, 8.199358], [3.15894, 1.106497, 7.755652], [1.894351, 3.153552, 7.26111], [4.42353, 4.921206, 5.681647], [3.15894, 6.985206, 6.134146], [3.15894, 2.74755, 5.157038], [3.15894, 9.375625, 15.15162], [4.42353, 3.921961, 15.783178], [3.15894, 6.052104, 16.300645], [4.42353, 8.132839, 16.919518], [3.15894, 2.650113, 17.546011], [4.42353, 4.77967, 18.116128], [3.15894, 6.873918, 18.711357], [4.42353, 8.972831, 19.317715], [5.68812, 1.107482, 0.306869], [6.95271, 3.206395, 0.913228], [5.68812, 5.300643, 1.508456], [6.95271, 7.430201, 2.078573], [5.68812, 1.947474, 2.705067], [6.95271, 4.02821, 3.323939], [5.68812, 6.158352, 3.841406], [6.95271, 0.704688, 4.472964], [4.42353, 7.332763, 14.467547], [4.42353, 3.095107, 13.490438], [3.15894, 5.159107, 13.942937], [5.68812, 6.926762, 12.363475], [4.42353, 8.973816, 11.868933], [5.68812, 3.618457, 11.425226], [4.42353, 5.651525, 10.679329], [5.68812, 7.741264, 10.023437], [4.42353, 2.33905, 9.601147], [5.68812, 4.428788, 8.945255], [4.42353, 6.461857, 8.199358], [5.68812, 1.106497, 7.755652], [4.42353, 3.153552, 7.26111], [6.95271, 4.921206, 5.681647], [5.68812, 6.985206, 6.134146], [5.68812, 2.74755, 5.157038]]}, "relaxed_by_dft_angstrom": {"symbols": ["Cu", "Cu", "Cu", "Cu", "Cu", "Cu", "Cu", "Cu", "Cu", "Cu", "Cu", "Cu", "Cu", "Cu", "Cu", "Cu", "Cu", "Cu", "Cu", "Cu", "Cu", "Cu", "Cu", "Cu", "Cu", "Cu", "Cu", "Cu", "Cu", "Cu", "Cu", "Cu", "Cu", "Cu", "Cu", "Cu", "Cu", "Cu", "Cu", "Cu", "Cu", "Cu", "Cu", "Cu", "Cu", "Cu", "Cu", "Cu", "Cu", "Cu", "Cu", "Cu", "Cu", "Cu", "Cu", "Cu", "Cu", "Cu", "Cu", "Cu", "Cu", "Cu", "Cu", "Cu", "Cu", "Cu", "Cu", "Cu", "Cu", "Cu", "Cu", "Cu", "Cu", "Cu", "Cu", "Cu", "Cu", "Cu", "Cu", "Cu", "Cu", "Cu", "Cu", "Cu", "Cu", "Cu", "Cu", "Cu", "Cu", "Cu", "Cu", "Cu", "Cu", "Cu", "Cu", "Cu"], "cell": [[7.587539, 0.0, 0.0], [0.0, 7.587539, 0.0], [0.0, 2.402721, 19.598203]], "positions": [[5.68812, 9.375625, 15.15162], [6.95271, 3.921961, 15.783178], [5.68812, 6.052104, 16.300645], [6.95271, 8.132839, 16.919518], [5.68812, 2.650113, 17.546011], [6.95271, 4.77967, 18.116128], [5.68812, 6.873918, 18.711357], [6.95271, 8.972831, 19.317715], [0.629761, 1.107482, 0.306869], [1.894351, 3.206395, 0.913228], [0.629761, 5.300643, 1.508456], [1.894351, 7.430201, 2.078573], [0.629761, 1.947474, 2.705067], [1.894351, 4.02821, 3.323939], [0.629761, 6.158352, 3.841406], [1.894351, 0.704688, 4.472964], [6.95271, 7.332763, 14.467547], [6.95271, 3.095107, 13.490438], [5.68812, 5.159107, 13.942937], [0.629761, 6.926762, 12.363475], [6.95271, 8.973816, 11.868933], [0.629761, 3.618457, 11.425226], [6.95271, 5.651525, 10.679329], [0.629761, 7.741264, 10.023437], [6.95271, 2.33905, 9.601147], [0.629761, 4.428788, 8.945255], [6.95271, 6.461857, 8.199358], [0.629761, 1.106497, 7.755652], [6.95271, 3.153552, 7.26111], [1.894351, 4.921206, 5.681647], [0.629761, 6.985206, 6.134146], [0.629761, 2.74755, 5.157038], [0.629761, 9.375625, 15.15162], [1.894351, 3.921961, 15.783178], [0.629761, 6.052104, 16.300645], [1.894351, 8.132839, 16.919518], [0.629761, 2.650113, 17.546011], [1.894351, 4.77967, 18.116128], [0.629761, 6.873918, 18.711357], [1.894351, 8.972831, 19.317715], [3.15894, 1.107482, 0.306869], [4.42353, 3.206395, 0.913228], [3.15894, 5.300643, 1.508456], [4.42353, 7.430201, 2.078573], [3.15894, 1.947474, 2.705067], [4.42353, 4.02821, 3.323939], [3.15894, 6.158352, 3.841406], [4.42353, 0.704688, 4.472964], [1.894351, 7.332763, 14.467547], [1.894351, 3.095107, 13.490438], [0.629761, 5.159107, 13.942937], [3.15894, 6.926762, 12.363475], [1.894351, 8.973816, 11.868933], [3.15894, 3.618457, 11.425226], [1.894351, 5.651525, 10.679329], [3.15894, 7.741264, 10.023437], [1.894351, 2.33905, 9.601147], [3.15894, 4.428788, 8.945255], [1.894351, 6.461857, 8.199358], [3.15894, 1.106497, 7.755652], [1.894351, 3.153552, 7.26111], [4.42353, 4.921206, 5.681647], [3.15894, 6.985206, 6.134146], [3.15894, 2.74755, 5.157038], [3.15894, 9.375625, 15.15162], [4.42353, 3.921961, 15.783178], [3.15894, 6.052104, 16.300645], [4.42353, 8.132839, 16.919518], [3.15894, 2.650113, 17.546011], [4.42353, 4.77967, 18.116128], [3.15894, 6.873918, 18.711357], [4.42353, 8.972831, 19.317715], [5.68812, 1.107482, 0.306869], [6.95271, 3.206395, 0.913228], [5.68812, 5.300643, 1.508456], [6.95271, 7.430201, 2.078573], [5.68812, 1.947474, 2.705067], [6.95271, 4.02821, 3.323939], [5.68812, 6.158352, 3.841406], [6.95271, 0.704688, 4.472964], [4.42353, 7.332763, 14.467547], [4.42353, 3.095107, 13.490438], [3.15894, 5.159107, 13.942937], [5.68812, 6.926762, 12.363475], [4.42353, 8.973816, 11.868933], [5.68812, 3.618457, 11.425226], [4.42353, 5.651525, 10.679329], [5.68812, 7.741264, 10.023437], [4.42353, 2.33905, 9.601147], [5.68812, 4.428788, 8.945255], [4.42353, 6.461857, 8.199358], [5.68812, 1.106497, 7.755652], [4.42353, 3.153552, 7.26111], [6.95271, 4.921206, 5.681647], [5.68812, 6.985206, 6.134146], [5.68812, 2.74755, 5.157038]]}}, {"cell": "Σ9(221) tilt boundary with one Mg", "site": "in place of one Cu, 0.3 Å from site 4, with like sites only 2.53 Å apart, 11 neighbours at 2.42–2.82 Å and the next at 3.19", "energy_from_the_grain_eV": -0.342, "k_mesh": [4, 4, 2], "energy_eV": -631887.8819120034, "stress_GPa": [[0.3956, -0.0, -0.0], [-0.0, -1.0784, 0.1436], [-0.0, 0.1436, -0.9033]], "total_site_moment_bohr_magnetons": 0.0, "start_made_by": "relaxation in the learned potential PET-OMat", "start_angstrom": {"symbols": ["Cu", "Cu", "Cu", "Cu", "Cu", "Cu", "Cu", "Cu", "Cu", "Cu", "Cu", "Cu", "Cu", "Cu", "Cu", "Cu", "Cu", "Cu", "Cu", "Cu", "Cu", "Cu", "Cu", "Cu", "Cu", "Cu", "Cu", "Cu", "Cu", "Cu", "Cu", "Cu", "Cu", "Cu", "Cu", "Cu", "Cu", "Cu", "Cu", "Cu", "Cu", "Cu", "Cu", "Cu", "Cu", "Cu", "Cu", "Cu", "Cu", "Cu", "Cu", "Cu", "Cu", "Cu", "Cu", "Cu", "Cu", "Cu", "Cu", "Cu", "Cu", "Mg", "Cu", "Cu", "Cu", "Cu", "Cu", "Cu", "Cu", "Cu", "Cu", "Cu", "Cu", "Cu", "Cu", "Cu", "Cu", "Cu", "Cu", "Cu", "Cu", "Cu", "Cu", "Cu", "Cu", "Cu", "Cu", "Cu", "Cu", "Cu", "Cu", "Cu", "Cu", "Cu", "Cu", "Cu"], "cell": [[7.587539, 0.0, 0.0], [0.0, 7.587539, 0.0], [0.0, 2.402721, 19.598203]], "positions": [[5.688492, 9.380316, 15.152741], [6.955216, 3.925491, 15.794753], [5.689244, 6.069889, 16.302608], [6.953444, 8.144579, 16.91423], [5.689259, 2.659784, 17.549767], [6.953289, 4.797951, 18.111354], [5.688716, 6.894639, 18.708561], [6.953132, 8.98609, 19.314546], [0.630705, 1.12975, 0.292796], [1.896109, 3.234902, 0.89933], [0.630705, 5.317675, 1.504377], [1.894696, 7.451144, 2.058112], [0.630705, 1.988999, 2.670146], [1.900245, 4.057912, 3.330288], [0.630705, 6.183037, 3.827296], [1.882833, 0.735471, 4.40883], [6.956366, 7.344147, 14.446604], [6.954189, 3.098971, 13.500506], [5.690347, 5.153394, 13.982848], [0.630705, 6.868641, 12.335401], [6.957905, 8.942226, 11.915675], [0.630705, 3.612339, 11.442824], [6.951073, 5.609556, 10.630531], [0.630705, 7.719188, 10.027027], [6.958286, 2.34296, 9.642134], [0.630705, 4.388986, 8.90606], [6.95496, 6.421098, 8.16701], [0.630705, 1.105958, 7.79749], [6.938187, 3.11973, 7.230782], [1.855777, 4.966291, 5.698755], [0.630705, 7.062612, 6.109484], [0.630705, 2.768802, 5.134871], [0.630705, 9.380078, 15.153492], [1.893733, 3.925491, 15.794753], [0.630705, 6.067599, 16.294238], [1.895505, 8.144579, 16.91423], [0.630705, 2.65886, 17.547705], [1.89566, 4.797951, 18.111354], [0.630705, 6.892798, 18.702296], [1.895817, 8.98609, 19.314546], [3.161115, 1.127913, 0.299199], [4.424474, 3.233674, 0.899195], [3.160587, 5.320749, 1.51529], [4.424474, 7.445262, 2.071633], [3.161645, 1.982466, 2.67685], [4.424474, 4.059151, 3.33669], [3.157921, 6.181727, 3.859814], [4.424474, 0.729444, 4.424604], [1.892582, 7.344147, 14.446604], [1.894759, 3.098971, 13.500506], [0.630705, 5.157519, 13.960865], [3.155034, 6.855364, 12.363073], [1.891043, 8.942226, 11.915675], [3.158584, 3.606068, 11.444017], [1.897876, 5.609556, 10.630531], [3.151894, 7.716397, 10.097039], [1.890662, 2.34296, 9.642134], [3.182953, 4.393066, 8.886106], [1.893989, 6.421098, 8.16701], [3.110665, 1.056282, 7.892181], [1.910762, 3.11973, 7.230782], [4.424474, 4.959056, 5.988103], [3.12951, 7.130238, 6.124016], [3.153521, 2.747953, 5.132636], [3.160457, 9.380316, 15.152741], [4.424474, 3.925312, 15.800224], [3.159705, 6.069889, 16.302608], [4.424474, 8.14619, 16.917753], [3.15969, 2.659784, 17.549767], [4.424474, 4.797975, 18.113784], [3.160233, 6.894639, 18.708561], [4.424474, 8.987257, 19.319465], [5.687834, 1.127913, 0.299199], [6.95284, 3.234902, 0.89933], [5.688361, 5.320749, 1.51529], [6.954253, 7.451144, 2.058112], [5.687304, 1.982466, 2.67685], [6.948704, 4.057912, 3.330288], [5.691028, 6.181727, 3.859814], [6.966116, 0.735471, 4.40883], [4.424474, 7.34233, 14.452575], [4.424474, 3.10962, 13.504603], [3.158601, 5.153394, 13.982848], [5.693914, 6.855364, 12.363073], [4.424474, 8.930056, 11.956306], [5.690364, 3.606068, 11.444017], [4.424474, 5.60769, 10.653763], [5.697054, 7.716397, 10.097039], [4.424474, 2.312179, 9.682419], [5.665995, 4.393066, 8.886106], [4.424474, 6.512967, 8.238718], [5.738284, 1.056282, 7.892181], [4.424474, 2.91856, 7.282259], [6.993171, 4.966291, 5.698755], [5.719439, 7.130238, 6.124016], [5.695428, 2.747953, 5.132636]]}, "relaxed_by_dft_angstrom": {"symbols": ["Cu", "Cu", "Cu", "Cu", "Cu", "Cu", "Cu", "Cu", "Cu", "Cu", "Cu", "Cu", "Cu", "Cu", "Cu", "Cu", "Cu", "Cu", "Cu", "Cu", "Cu", "Cu", "Cu", "Cu", "Cu", "Cu", "Cu", "Cu", "Cu", "Cu", "Cu", "Cu", "Cu", "Cu", "Cu", "Cu", "Cu", "Cu", "Cu", "Cu", "Cu", "Cu", "Cu", "Cu", "Cu", "Cu", "Cu", "Cu", "Cu", "Cu", "Cu", "Cu", "Cu", "Cu", "Cu", "Cu", "Cu", "Cu", "Cu", "Cu", "Cu", "Mg", "Cu", "Cu", "Cu", "Cu", "Cu", "Cu", "Cu", "Cu", "Cu", "Cu", "Cu", "Cu", "Cu", "Cu", "Cu", "Cu", "Cu", "Cu", "Cu", "Cu", "Cu", "Cu", "Cu", "Cu", "Cu", "Cu", "Cu", "Cu", "Cu", "Cu", "Cu", "Cu", "Cu", "Cu"], "cell": [[7.587539, 0.0, 0.0], [0.0, 7.587539, 0.0], [0.0, 2.402721, 19.598203]], "positions": [[5.688752, 9.386294, 15.150304], [6.955348, 3.926495, 15.792643], [5.689259, 6.07013, 16.30702], [6.953541, 8.148949, 16.913292], [5.689451, 2.660964, 17.546116], [6.953106, 4.798171, 18.114151], [5.688618, 6.895817, 18.706566], [6.953103, 8.987487, 19.314326], [0.630705, 1.126668, 0.291735], [1.896177, 3.232735, 0.900499], [0.630705, 5.316246, 1.500025], [1.895651, 7.450019, 2.059975], [0.630705, 1.984978, 2.669438], [1.900746, 4.058785, 3.323788], [0.630705, 6.18488, 3.824759], [1.883102, 0.731652, 4.40942], [6.956999, 7.342463, 14.457425], [6.954496, 3.108189, 13.495093], [5.690347, 5.160049, 13.991469], [0.630705, 6.87502, 12.338778], [6.959082, 8.948457, 11.908725], [0.630705, 3.607387, 11.429764], [6.95072, 5.610324, 10.633409], [0.630705, 7.71914, 10.028252], [6.95875, 2.339272, 9.636394], [0.630705, 4.385134, 8.911343], [6.954733, 6.418468, 8.176461], [0.630705, 1.102594, 7.798199], [6.936009, 3.120078, 7.228444], [1.851105, 4.960083, 5.68271], [0.630705, 7.054413, 6.112516], [0.630705, 2.769419, 5.126666], [0.630705, 9.385946, 15.151661], [1.893601, 3.926495, 15.792643], [0.630705, 6.067061, 16.298794], [1.895408, 8.148949, 16.913292], [0.630705, 2.66043, 17.544222], [1.895843, 4.798171, 18.114151], [0.630705, 6.89331, 18.699758], [1.895846, 8.987487, 19.314326], [3.161189, 1.12563, 0.297487], [4.424474, 3.232038, 0.901239], [3.161185, 5.31997, 1.511126], [4.424474, 7.444405, 2.074648], [3.162059, 1.978265, 2.675756], [4.424474, 4.058488, 3.331658], [3.157692, 6.181874, 3.860554], [4.424474, 0.72748, 4.427099], [1.89195, 7.342463, 14.457425], [1.894453, 3.108189, 13.495093], [0.630705, 5.164307, 13.969808], [3.154322, 6.862989, 12.369054], [1.889867, 8.948457, 11.908725], [3.158052, 3.60098, 11.431603], [1.898228, 5.610324, 10.633409], [3.152154, 7.715837, 10.102324], [1.890199, 2.339272, 9.636394], [3.184527, 4.389697, 8.890753], [1.894215, 6.418468, 8.176461], [3.108882, 1.049894, 7.898019], [1.912939, 3.120078, 7.228444], [4.424474, 4.955381, 6.001046], [3.125703, 7.128456, 6.128578], [3.151766, 2.752473, 5.122679], [3.160197, 9.386294, 15.150304], [4.424474, 3.926165, 15.798765], [3.15969, 6.07013, 16.30702], [4.424474, 8.151385, 16.916842], [3.159498, 2.660964, 17.546116], [4.424474, 4.799019, 18.115832], [3.160331, 6.895817, 18.706566], [4.424474, 8.989548, 19.319793], [5.68776, 1.12563, 0.297487], [6.952771, 3.232735, 0.900499], [5.687764, 5.31997, 1.511126], [6.953298, 7.450019, 2.059975], [5.68689, 1.978265, 2.675756], [6.948203, 4.058785, 3.323788], [5.691257, 6.181874, 3.860554], [6.965847, 0.731652, 4.40942], [4.424474, 7.341398, 14.463749], [4.424474, 3.119905, 13.500014], [3.158602, 5.160049, 13.991469], [5.694626, 6.862989, 12.369054], [4.424474, 8.936611, 11.953509], [5.690896, 3.60098, 11.431603], [4.424474, 5.607618, 10.660479], [5.696795, 7.715837, 10.102324], [4.424474, 2.304955, 9.679218], [5.664422, 4.389697, 8.890753], [4.424474, 6.512999, 8.253278], [5.740067, 1.049894, 7.898019], [4.424474, 2.90288, 7.283612], [6.997843, 4.960083, 5.68271], [5.723246, 7.128456, 6.128578], [5.697183, 2.752473, 5.122679]]}}, {"cell": "Σ9(221) tilt boundary with one Mg", "site": "in place of one Cu, 0.2 Å from site 6, with like sites only 2.53 Å apart, 13 neighbours at 2.54–3.21 Å and the next at 3.67", "energy_from_the_grain_eV": -0.23, "k_mesh": [4, 4, 2], "energy_eV": -631887.762062914, "stress_GPa": [[0.2249, -0.0, -0.0], [-0.0, -0.886, 0.2145], [-0.0, 0.2145, -1.1291]], "total_site_moment_bohr_magnetons": 0.0, "start_made_by": "relaxation in the learned potential PET-OMat", "start_angstrom": {"symbols": ["Cu", "Cu", "Cu", "Cu", "Cu", "Cu", "Cu", "Cu", "Cu", "Cu", "Cu", "Cu", "Cu", "Cu", "Cu", "Cu", "Cu", "Cu", "Cu", "Cu", "Cu", "Cu", "Cu", "Cu", "Cu", "Cu", "Cu", "Cu", "Cu", "Cu", "Cu", "Cu", "Cu", "Cu", "Cu", "Cu", "Cu", "Cu", "Cu", "Cu", "Cu", "Cu", "Cu", "Cu", "Cu", "Cu", "Cu", "Cu", "Cu", "Cu", "Cu", "Cu", "Cu", "Cu", "Cu", "Cu", "Cu", "Cu", "Cu", "Cu", "Cu", "Cu", "Cu", "Cu", "Cu", "Cu", "Cu", "Cu", "Cu", "Cu", "Cu", "Cu", "Cu", "Cu", "Cu", "Cu", "Cu", "Cu", "Cu", "Cu", "Cu", "Cu", "Cu", "Cu", "Cu", "Mg", "Cu", "Cu", "Cu", "Cu", "Cu", "Cu", "Cu", "Cu", "Cu", "Cu"], "cell": [[7.587539, 0.0, 0.0], [0.0, 7.587539, 0.0], [0.0, 2.402721, 19.598203]], "positions": [[5.689064, 9.343072, 15.197784], [6.957662, 3.903116, 15.819793], [5.689064, 6.045414, 16.327015], [6.954415, 8.109563, 16.947577], [5.689064, 2.634293, 17.571125], [6.954345, 4.77114, 18.133176], [5.689064, 6.86293, 18.733875], [6.954457, 8.962168, 19.334936], [0.631483, 1.102285, 0.315565], [1.895295, 3.200202, 0.921143], [0.630759, 5.293887, 1.518674], [1.895295, 7.428928, 2.083127], [0.63097, 1.949871, 2.707459], [1.895295, 4.02808, 3.330623], [0.630651, 6.161454, 3.840219], [1.895295, 0.713893, 4.466087], [6.952603, 7.320048, 14.460686], [6.983037, 3.027621, 13.56157], [5.689064, 5.130629, 14.012695], [0.636632, 6.904943, 12.355457], [6.959205, 8.955723, 11.879535], [0.660347, 3.655847, 11.456875], [6.987052, 5.75944, 10.577885], [0.647403, 7.805424, 10.004824], [6.961701, 2.369994, 9.595821], [0.626672, 4.450866, 8.93128], [6.95727, 6.512426, 8.171334], [0.637044, 1.135053, 7.727716], [6.956135, 3.173811, 7.253121], [1.895295, 4.935038, 5.676727], [0.634285, 7.000437, 6.121181], [0.631039, 2.752536, 5.160562], [0.641997, 9.333265, 15.204617], [1.895295, 3.906779, 15.796244], [0.628481, 6.036649, 16.298359], [1.895295, 8.098877, 16.953093], [0.633282, 2.634241, 17.568023], [1.895295, 4.771279, 18.122113], [0.629485, 6.85799, 18.728053], [1.895295, 8.960099, 19.334218], [3.159106, 1.102285, 0.315565], [4.424619, 3.200564, 0.92533], [3.159831, 5.293887, 1.518674], [4.424089, 7.429576, 2.084223], [3.159619, 1.949871, 2.707459], [4.424417, 4.028421, 3.332887], [3.159939, 6.161454, 3.840219], [4.423087, 0.713918, 4.467456], [1.895295, 7.30589, 14.466075], [1.895295, 3.050183, 13.52659], [0.624144, 5.130055, 13.933477], [3.153957, 6.904943, 12.355457], [1.895295, 8.973778, 11.868382], [3.130242, 3.655847, 11.456875], [1.895295, 5.687243, 10.642275], [3.143186, 7.805424, 10.004824], [1.895295, 2.38451, 9.600567], [3.163917, 4.450866, 8.93128], [1.895295, 6.488527, 8.187568], [3.153546, 1.135053, 7.727716], [1.895295, 3.180176, 7.25678], [4.425471, 4.938048, 5.68037], [3.156304, 7.000437, 6.121181], [3.159551, 2.752536, 5.160562], [3.148593, 9.333265, 15.204617], [4.420467, 3.903116, 15.819793], [3.162108, 6.036649, 16.298359], [4.423713, 8.109563, 16.947577], [3.157307, 2.634241, 17.568023], [4.423783, 4.77114, 18.133176], [3.161104, 6.85799, 18.728053], [4.423672, 8.962168, 19.334936], [5.689064, 1.102012, 0.318639], [6.95351, 3.200564, 0.92533], [5.689064, 5.295371, 1.520937], [6.954039, 7.429576, 2.084223], [5.689064, 1.949646, 2.70996], [6.953711, 4.028421, 3.332887], [5.689064, 6.162474, 3.841471], [6.955041, 0.713918, 4.467456], [4.425525, 7.320048, 14.460686], [4.395091, 3.027621, 13.56157], [3.166445, 5.130055, 13.933477], [5.689064, 6.861877, 12.352316], [4.418923, 8.955723, 11.879535], [5.689064, 3.781453, 11.512124], [4.391077, 5.75944, 10.577885], [5.689064, 7.809338, 10.014787], [4.416428, 2.369994, 9.595821], [5.689064, 4.478625, 8.891601], [4.420858, 6.512426, 8.171334], [5.689064, 1.138321, 7.735443], [4.421993, 3.173811, 7.253121], [6.952657, 4.938048, 5.68037], [5.689064, 7.007029, 6.120165], [5.689064, 2.752365, 5.161212]]}, "relaxed_by_dft_angstrom": {"symbols": ["Cu", "Cu", "Cu", "Cu", "Cu", "Cu", "Cu", "Cu", "Cu", "Cu", "Cu", "Cu", "Cu", "Cu", "Cu", "Cu", "Cu", "Cu", "Cu", "Cu", "Cu", "Cu", "Cu", "Cu", "Cu", "Cu", "Cu", "Cu", "Cu", "Cu", "Cu", "Cu", "Cu", "Cu", "Cu", "Cu", "Cu", "Cu", "Cu", "Cu", "Cu", "Cu", "Cu", "Cu", "Cu", "Cu", "Cu", "Cu", "Cu", "Cu", "Cu", "Cu", "Cu", "Cu", "Cu", "Cu", "Cu", "Cu", "Cu", "Cu", "Cu", "Cu", "Cu", "Cu", "Cu", "Cu", "Cu", "Cu", "Cu", "Cu", "Cu", "Cu", "Cu", "Cu", "Cu", "Cu", "Cu", "Cu", "Cu", "Cu", "Cu", "Cu", "Cu", "Cu", "Cu", "Mg", "Cu", "Cu", "Cu", "Cu", "Cu", "Cu", "Cu", "Cu", "Cu", "Cu"], "cell": [[7.587539, 0.0, 0.0], [0.0, 7.587539, 0.0], [0.0, 2.402721, 19.598203]], "positions": [[5.689064, 9.348525, 15.19763], [6.957532, 3.903271, 15.819046], [5.689064, 6.045136, 16.329202], [6.954408, 8.114251, 16.947031], [5.689064, 2.635654, 17.568802], [6.954067, 4.772598, 18.135899], [5.689064, 6.865185, 18.731761], [6.954295, 8.964615, 19.336084], [0.631363, 1.100319, 0.315197], [1.895295, 3.199236, 0.922092], [0.630945, 5.293369, 1.514634], [1.895295, 7.427982, 2.085949], [0.631183, 1.945695, 2.707802], [1.895295, 4.028509, 3.325085], [0.630535, 6.160847, 3.840753], [1.895295, 0.708219, 4.468883], [6.952026, 7.317654, 14.471569], [6.986777, 3.032106, 13.56025], [5.689064, 5.13334, 14.017529], [0.637035, 6.911249, 12.359988], [6.960661, 8.960802, 11.874246], [0.663868, 3.649577, 11.442455], [6.989186, 5.762938, 10.581397], [0.647546, 7.807472, 10.008969], [6.963147, 2.366131, 9.587034], [0.625837, 4.449701, 8.933815], [6.956338, 6.517278, 8.182206], [0.636961, 1.129974, 7.73139], [6.955801, 3.170164, 7.249398], [1.895295, 4.927952, 5.665707], [0.634188, 6.989688, 6.125962], [0.631009, 2.755717, 5.150249], [0.642856, 9.338059, 15.205569], [1.895295, 3.907712, 15.794983], [0.628317, 6.036725, 16.303492], [1.895295, 8.1029, 16.953605], [0.633536, 2.635499, 17.56603], [1.895295, 4.773087, 18.125253], [0.628994, 6.860093, 18.725555], [1.895295, 8.962501, 19.334895], [3.159227, 1.100319, 0.315197], [4.424724, 3.199442, 0.926458], [3.159644, 5.293369, 1.514634], [4.424118, 7.428468, 2.087596], [3.159407, 1.945695, 2.707802], [4.424327, 4.02912, 3.326728], [3.160054, 6.160847, 3.840753], [4.422909, 0.708963, 4.469795], [1.895295, 7.301985, 14.477316], [1.895295, 3.059459, 13.522166], [0.622709, 5.136163, 13.944408], [3.153554, 6.911249, 12.359988], [1.895295, 8.980013, 11.86358], [3.126721, 3.649577, 11.442455], [1.895295, 5.68924, 10.644438], [3.143044, 7.807472, 10.008969], [1.895295, 2.380134, 9.591824], [3.164753, 4.449701, 8.933815], [1.895295, 6.490756, 8.199533], [3.153628, 1.129974, 7.73139], [1.895295, 3.177018, 7.254061], [4.425606, 4.930992, 5.669378], [3.156401, 6.989688, 6.125962], [3.159581, 2.755717, 5.150249], [3.147733, 9.338059, 15.205569], [4.420596, 3.903271, 15.819046], [3.162273, 6.036725, 16.303492], [4.423721, 8.114251, 16.947031], [3.157053, 2.635499, 17.56603], [4.424061, 4.772598, 18.135899], [3.161596, 6.860093, 18.725555], [4.423833, 8.964615, 19.336084], [5.689064, 1.099964, 0.318212], [6.953405, 3.199442, 0.926458], [5.689064, 5.294954, 1.517945], [6.954011, 7.428468, 2.087596], [5.689064, 1.945331, 2.710364], [6.953801, 4.02912, 3.326728], [5.689064, 6.162274, 3.842499], [6.95522, 0.708963, 4.469795], [4.426103, 7.317654, 14.471569], [4.391352, 3.032106, 13.56025], [3.16788, 5.136163, 13.944408], [5.689064, 6.868895, 12.356254], [4.417468, 8.960802, 11.874246], [5.689064, 3.777734, 11.504697], [4.388942, 5.762938, 10.581397], [5.689064, 7.810794, 10.017681], [4.414981, 2.366131, 9.587034], [5.689064, 4.478977, 8.892559], [4.421791, 6.517278, 8.182206], [5.689064, 1.134514, 7.738855], [4.422327, 3.170164, 7.249398], [6.952522, 4.930992, 5.669378], [5.689064, 6.997197, 6.124593], [5.689064, 2.756035, 5.150121]]}}, {"cell": "Σ9(221) tilt boundary with one Mg", "site": "in place of one Cu, 0.1 Å from site 11, with like sites only 2.51 Å apart, 12 neighbours at 2.56–2.65 Å and the next at 3.44", "energy_from_the_grain_eV": -0.087, "k_mesh": [4, 4, 2], "energy_eV": -631887.6288339371, "stress_GPa": [[0.3127, -0.0, -0.0], [-0.0, -1.0104, -0.2146], [-0.0, -0.2146, -0.8277]], "total_site_moment_bohr_magnetons": 0.0, "start_made_by": "relaxation in the learned potential PET-OMat", "start_angstrom": {"symbols": ["Cu", "Cu", "Cu", "Cu", "Cu", "Cu", "Cu", "Cu", "Cu", "Cu", "Cu", "Cu", "Cu", "Cu", "Cu", "Cu", "Cu", "Cu", "Cu", "Cu", "Cu", "Cu", "Cu", "Cu", "Cu", "Cu", "Cu", "Cu", "Cu", "Cu", "Cu", "Cu", "Cu", "Cu", "Mg", "Cu", "Cu", "Cu", "Cu", "Cu", "Cu", "Cu", "Cu", "Cu", "Cu", "Cu", "Cu", "Cu", "Cu", "Cu", "Cu", "Cu", "Cu", "Cu", "Cu", "Cu", "Cu", "Cu", "Cu", "Cu", "Cu", "Cu", "Cu", "Cu", "Cu", "Cu", "Cu", "Cu", "Cu", "Cu", "Cu", "Cu", "Cu", "Cu", "Cu", "Cu", "Cu", "Cu", "Cu", "Cu", "Cu", "Cu", "Cu", "Cu", "Cu", "Cu", "Cu", "Cu", "Cu", "Cu", "Cu", "Cu", "Cu", "Cu", "Cu", "Cu"], "cell": [[7.587539, 0.0, 0.0], [0.0, 7.587539, 0.0], [0.0, 2.402721, 19.598203]], "positions": [[5.67088, 9.383936, 15.170571], [6.936117, 3.89313, 15.784487], [5.661095, 6.08668, 16.304038], [6.931918, 8.195445, 16.951814], [5.677643, 2.684857, 17.578033], [6.939648, 4.792174, 18.145805], [5.696108, 6.896381, 18.721359], [6.953938, 9.002035, 19.3437], [0.630705, 1.13207, 0.333581], [1.896087, 3.226599, 0.932659], [0.630705, 5.322628, 1.537076], [1.895318, 7.446341, 2.101296], [0.630705, 1.963482, 2.721414], [1.895775, 4.043842, 3.337435], [0.630705, 6.167861, 3.861274], [1.895269, 0.715876, 4.487534], [6.931901, 7.414949, 14.371044], [6.944739, 3.055307, 13.493509], [5.708858, 5.16681, 13.976167], [0.630705, 6.912127, 12.318694], [6.947019, 8.947613, 11.861666], [0.630705, 3.593371, 11.427812], [6.956323, 5.621299, 10.655315], [0.630705, 7.725204, 10.006512], [6.953524, 2.325192, 9.602813], [0.630705, 4.404302, 8.927059], [6.952767, 6.441659, 8.193326], [0.630705, 1.09519, 7.759199], [6.952874, 3.128301, 7.25332], [1.895831, 4.924759, 5.703669], [0.630705, 6.98802, 6.139279], [0.630705, 2.759802, 5.155121], [0.630705, 9.372048, 15.181794], [1.912832, 3.89313, 15.784487], [0.630705, 6.091145, 16.226471], [1.917031, 8.195445, 16.951814], [0.630705, 2.691509, 17.571487], [1.909301, 4.792174, 18.145805], [0.630705, 6.909044, 18.751883], [1.895011, 9.002035, 19.3437], [3.165572, 1.124106, 0.338635], [4.424474, 3.228896, 0.926847], [3.159283, 5.317519, 1.523092], [4.424474, 7.440223, 2.103525], [3.160515, 1.963182, 2.720395], [4.424474, 4.044374, 3.336174], [3.159447, 6.165421, 3.858087], [4.424474, 0.715421, 4.486264], [1.917048, 7.414949, 14.371044], [1.90421, 3.055307, 13.493509], [0.630705, 5.115664, 13.826764], [3.170887, 6.873567, 12.329808], [1.90193, 8.947613, 11.861666], [3.15955, 3.603061, 11.42893], [1.892626, 5.621299, 10.655315], [3.162173, 7.722653, 10.022685], [1.895425, 2.325192, 9.602813], [3.159051, 4.402549, 8.926277], [1.896182, 6.441659, 8.193326], [3.160249, 1.091607, 7.770578], [1.896075, 3.128301, 7.25332], [4.424474, 4.923614, 5.707184], [3.160351, 6.990618, 6.138715], [3.160569, 2.759655, 5.155295], [3.178069, 9.383936, 15.170571], [4.424474, 3.93832, 15.801987], [3.187854, 6.08668, 16.304038], [4.424474, 8.162146, 16.941036], [3.171306, 2.684857, 17.578033], [4.424474, 4.809558, 18.138318], [3.152841, 6.896381, 18.721359], [4.424474, 8.989002, 19.33972], [5.683377, 1.124106, 0.338635], [6.952862, 3.226599, 0.932659], [5.689666, 5.317519, 1.523092], [6.953631, 7.446341, 2.101296], [5.688434, 1.963182, 2.720395], [6.953174, 4.043842, 3.337435], [5.689502, 6.165421, 3.858087], [6.95368, 0.715876, 4.487534], [4.424474, 7.346972, 14.439468], [4.424474, 3.113485, 13.500118], [3.140091, 5.16681, 13.976167], [5.678062, 6.873567, 12.329808], [4.424474, 8.952848, 11.904476], [5.689398, 3.603061, 11.42893], [4.424474, 5.618339, 10.643557], [5.686776, 7.722653, 10.022685], [4.424474, 2.321358, 9.619134], [5.689898, 4.402549, 8.926277], [4.424474, 6.442687, 8.19355], [5.6887, 1.091607, 7.770578], [4.424474, 3.124127, 7.257935], [6.953118, 4.924759, 5.703669], [5.688598, 6.990618, 6.138715], [5.68838, 2.759655, 5.155295]]}, "relaxed_by_dft_angstrom": {"symbols": ["Cu", "Cu", "Cu", "Cu", "Cu", "Cu", "Cu", "Cu", "Cu", "Cu", "Cu", "Cu", "Cu", "Cu", "Cu", "Cu", "Cu", "Cu", "Cu", "Cu", "Cu", "Cu", "Cu", "Cu", "Cu", "Cu", "Cu", "Cu", "Cu", "Cu", "Cu", "Cu", "Cu", "Cu", "Mg", "Cu", "Cu", "Cu", "Cu", "Cu", "Cu", "Cu", "Cu", "Cu", "Cu", "Cu", "Cu", "Cu", "Cu", "Cu", "Cu", "Cu", "Cu", "Cu", "Cu", "Cu", "Cu", "Cu", "Cu", "Cu", "Cu", "Cu", "Cu", "Cu", "Cu", "Cu", "Cu", "Cu", "Cu", "Cu", "Cu", "Cu", "Cu", "Cu", "Cu", "Cu", "Cu", "Cu", "Cu", "Cu", "Cu", "Cu", "Cu", "Cu", "Cu", "Cu", "Cu", "Cu", "Cu", "Cu", "Cu", "Cu", "Cu", "Cu", "Cu", "Cu"], "cell": [[7.587539, 0.0, 0.0], [0.0, 7.587539, 0.0], [0.0, 2.402721, 19.598203]], "positions": [[5.67088, 9.383936, 15.170571], [6.936117, 3.89313, 15.784487], [5.661095, 6.08668, 16.304038], [6.931918, 8.195445, 16.951814], [5.677643, 2.684857, 17.578033], [6.939648, 4.792174, 18.145805], [5.696108, 6.896381, 18.721359], [6.953938, 9.002035, 19.3437], [0.630705, 1.13207, 0.333581], [1.896087, 3.226599, 0.932659], [0.630705, 5.322628, 1.537076], [1.895318, 7.446341, 2.101296], [0.630705, 1.963482, 2.721414], [1.895775, 4.043842, 3.337435], [0.630705, 6.167861, 3.861274], [1.895269, 0.715876, 4.487534], [6.931901, 7.414949, 14.371044], [6.944739, 3.055307, 13.493509], [5.708858, 5.16681, 13.976167], [0.630705, 6.912127, 12.318694], [6.947019, 8.947613, 11.861666], [0.630705, 3.593371, 11.427812], [6.956323, 5.621299, 10.655315], [0.630705, 7.725204, 10.006512], [6.953524, 2.325192, 9.602813], [0.630705, 4.404302, 8.927059], [6.952767, 6.441659, 8.193326], [0.630705, 1.09519, 7.759199], [6.952874, 3.128301, 7.25332], [1.895831, 4.924759, 5.703669], [0.630705, 6.98802, 6.139279], [0.630705, 2.759802, 5.155121], [0.630705, 9.372048, 15.181794], [1.912832, 3.89313, 15.784487], [0.630705, 6.091145, 16.226471], [1.917031, 8.195445, 16.951814], [0.630705, 2.691509, 17.571487], [1.909301, 4.792174, 18.145805], [0.630705, 6.909044, 18.751883], [1.895011, 9.002035, 19.3437], [3.165572, 1.124106, 0.338635], [4.424474, 3.228896, 0.926847], [3.159283, 5.317519, 1.523092], [4.424474, 7.440223, 2.103525], [3.160515, 1.963182, 2.720395], [4.424474, 4.044374, 3.336174], [3.159447, 6.165421, 3.858087], [4.424474, 0.715421, 4.486264], [1.917048, 7.414949, 14.371044], [1.90421, 3.055307, 13.493509], [0.630705, 5.115664, 13.826764], [3.170887, 6.873567, 12.329808], [1.90193, 8.947613, 11.861666], [3.15955, 3.603061, 11.42893], [1.892626, 5.621299, 10.655315], [3.162173, 7.722653, 10.022685], [1.895425, 2.325192, 9.602813], [3.159051, 4.402549, 8.926277], [1.896182, 6.441659, 8.193326], [3.160249, 1.091607, 7.770578], [1.896075, 3.128301, 7.25332], [4.424474, 4.923614, 5.707184], [3.160351, 6.990618, 6.138715], [3.160569, 2.759655, 5.155295], [3.178069, 9.383936, 15.170571], [4.424474, 3.93832, 15.801987], [3.187854, 6.08668, 16.304038], [4.424474, 8.162146, 16.941036], [3.171306, 2.684857, 17.578033], [4.424474, 4.809558, 18.138318], [3.152841, 6.896381, 18.721359], [4.424474, 8.989002, 19.33972], [5.683377, 1.124106, 0.338635], [6.952862, 3.226599, 0.932659], [5.689666, 5.317519, 1.523092], [6.953631, 7.446341, 2.101296], [5.688434, 1.963182, 2.720395], [6.953174, 4.043842, 3.337435], [5.689502, 6.165421, 3.858087], [6.95368, 0.715876, 4.487534], [4.424474, 7.346972, 14.439468], [4.424474, 3.113485, 13.500118], [3.140091, 5.16681, 13.976167], [5.678062, 6.873567, 12.329808], [4.424474, 8.952848, 11.904476], [5.689398, 3.603061, 11.42893], [4.424474, 5.618339, 10.643557], [5.686776, 7.722653, 10.022685], [4.424474, 2.321358, 9.619134], [5.689898, 4.402549, 8.926277], [4.424474, 6.442687, 8.19355], [5.6887, 1.091607, 7.770578], [4.424474, 3.124127, 7.257935], [6.953118, 4.924759, 5.703669], [5.688598, 6.990618, 6.138715], [5.68838, 2.759655, 5.155295]]}}, {"cell": "clean Σ5(100) twist boundary", "dft_version": "0.2.0", "k_mesh": [4, 4, 2], "energy_eV": -663116.5369925527, "stress_GPa": [[1.9178, -0.0, -0.0], [-0.0, 1.9178, -0.0], [-0.0, -0.0, 0.3681]], "total_site_moment_bohr_magnetons": 0.0, "start_made_by": "relaxation in the learned potential PET-OMat", "start_angstrom": {"symbols": ["Cu", "Cu", "Cu", "Cu", "Cu", "Cu", "Cu", "Cu", "Cu", "Cu", "Cu", "Cu", "Cu", "Cu", "Cu", "Cu", "Cu", "Cu", "Cu", "Cu", "Cu", "Cu", "Cu", "Cu", "Cu", "Cu", "Cu", "Cu", "Cu", "Cu", "Cu", "Cu", "Cu", "Cu", "Cu", "Cu", "Cu", "Cu", "Cu", "Cu", "Cu", "Cu", "Cu", "Cu", "Cu", "Cu", "Cu", "Cu", "Cu", "Cu", "Cu", "Cu", "Cu", "Cu", "Cu", "Cu", "Cu", "Cu", "Cu", "Cu", "Cu", "Cu", "Cu", "Cu", "Cu", "Cu", "Cu", "Cu", "Cu", "Cu", "Cu", "Cu", "Cu", "Cu", "Cu", "Cu", "Cu", "Cu", "Cu", "Cu", "Cu", "Cu", "Cu", "Cu", "Cu", "Cu", "Cu", "Cu", "Cu", "Cu", "Cu", "Cu", "Cu", "Cu", "Cu", "Cu", "Cu", "Cu", "Cu", "Cu"], "cell": [[7.587539, -2.52918, 0.0], [2.52918, 7.587539, 0.0], [0.0, 0.0, 18.470154]], "positions": [[7.261656, 2.404228, 14.941692], [2.287667, 2.34322, 14.941692], [2.275986, 4.945088, 14.718425], [9.851844, 5.017777, 14.941692], [7.407034, -0.10159, 14.941692], [8.618643, 3.662441, 16.676034], [3.520868, 3.698556, 16.676034], [6.051698, 1.131611, 16.676034], [1.011396, 1.151319, 16.74681], [8.616992, 1.171027, 16.676034], [9.851674, 4.936952, 0.010568], [7.326209, -0.10142, 0.010568], [7.342481, 2.404058, 0.010568], [2.287837, 2.424045, 0.010568], [2.275986, 4.945088, 0.010568], [1.011396, 1.151319, 1.74448], [8.616992, 1.171027, 1.815255], [8.618643, 3.662441, 1.815255], [3.520868, 3.698556, 1.815255], [6.051698, 1.131611, 1.815255], [2.287667, 2.34322, 3.549598], [2.275986, 4.945088, 3.772865], [4.793484, 2.488598, 3.549598], [7.407034, -0.10159, 3.549598], [7.261656, 2.404228, 3.549598], [8.144241, 2.110033, 12.784675], [2.581862, 3.225805, 12.784675], [9.557648, 4.135192, 12.784675], [6.524449, 0.192605, 12.784675], [1.011396, 1.151319, 13.007942], [2.275986, 4.945088, 10.979556], [4.32593, 3.430202, 11.050332], [6.320052, 1.936674, 11.050332], [8.348638, 0.365964, 11.050332], [7.81358, 3.930795, 11.050332], [6.58921, 0.144246, 9.245645], [1.011396, 1.151319, 9.245645], [8.07948, 2.158392, 9.245645], [2.533503, 3.161043, 9.245645], [9.606008, 4.199954, 9.245645], [8.348638, 0.365964, 7.440958], [2.755221, 1.401616, 7.440958], [2.275986, 4.945088, 7.511734], [4.32593, 3.430202, 7.440958], [6.320052, 1.936674, 7.440958], [2.581862, 3.225805, 5.706615], [9.557648, 4.135192, 5.706615], [6.524449, 0.192605, 5.706615], [1.011396, 1.151319, 5.483348], [8.144241, 2.110033, 5.706615], [2.203297, -0.124952, 14.941692], [7.346026, 4.872399, 14.941692], [4.805165, -0.113271, 14.718425], [4.793484, 2.488598, 14.941692], [4.877854, 4.956769, 14.941692], [3.560284, 1.133261, 16.676034], [6.050047, -1.359803, 16.676034], [3.522518, 6.18997, 16.676034], [6.069755, 3.680498, 16.74681], [6.087813, 6.229386, 16.676034], [4.793315, 2.407773, 0.010568], [4.797029, 4.956939, 0.010568], [2.284122, -0.125121, 0.010568], [7.346196, 4.953224, 0.010568], [4.805165, -0.113271, 0.010568], [6.069755, 3.680498, 1.74448], [6.087813, 6.229386, 1.815255], [3.560284, 1.133261, 1.815255], [6.050047, -1.359803, 1.815255], [3.522518, 6.18997, 1.815255], [7.346026, 4.872399, 3.549598], [4.805165, -0.113271, 3.772865], [9.851844, 5.017777, 3.549598], [4.877854, 4.956769, 3.549598], [2.203297, -0.124952, 3.549598], [3.085882, -0.419147, 12.784675], [7.640221, 5.754985, 12.784675], [4.499289, 1.606012, 12.784675], [3.995269, 5.250964, 12.784675], [6.069755, 3.680498, 13.007942], [4.805165, -0.113271, 10.979556], [6.85511, -1.628157, 11.050332], [3.790872, 6.995033, 11.050332], [5.819459, 5.424323, 11.050332], [2.755221, 1.401616, 11.050332], [4.060031, 5.202605, 9.245645], [6.069755, 3.680498, 9.245645], [3.021121, -0.370788, 9.245645], [7.591862, 5.690223, 9.245645], [4.547649, 1.670774, 9.245645], [5.819459, 5.424323, 7.440958], [7.81358, 3.930795, 7.440958], [4.805165, -0.113271, 7.511734], [6.85511, -1.628157, 7.440958], [3.790872, 6.995033, 7.440958], [7.640221, 5.754985, 5.706615], [4.499289, 1.606012, 5.706615], [3.995269, 5.250964, 5.706615], [6.069755, 3.680498, 5.483348], [3.085882, -0.419147, 5.706615]]}, "relaxed_by_dft_angstrom": {"symbols": ["Cu", "Cu", "Cu", "Cu", "Cu", "Cu", "Cu", "Cu", "Cu", "Cu", "Cu", "Cu", "Cu", "Cu", "Cu", "Cu", "Cu", "Cu", "Cu", "Cu", "Cu", "Cu", "Cu", "Cu", "Cu", "Cu", "Cu", "Cu", "Cu", "Cu", "Cu", "Cu", "Cu", "Cu", "Cu", "Cu", "Cu", "Cu", "Cu", "Cu", "Cu", "Cu", "Cu", "Cu", "Cu", "Cu", "Cu", "Cu", "Cu", "Cu", "Cu", "Cu", "Cu", "Cu", "Cu", "Cu", "Cu", "Cu", "Cu", "Cu", "Cu", "Cu", "Cu", "Cu", "Cu", "Cu", "Cu", "Cu", "Cu", "Cu", "Cu", "Cu", "Cu", "Cu", "Cu", "Cu", "Cu", "Cu", "Cu", "Cu", "Cu", "Cu", "Cu", "Cu", "Cu", "Cu", "Cu", "Cu", "Cu", "Cu", "Cu", "Cu", "Cu", "Cu", "Cu", "Cu", "Cu", "Cu", "Cu", "Cu"], "cell": [[7.587539, -2.52918, 0.0], [2.52918, 7.587539, 0.0], [0.0, 0.0, 18.470154]], "positions": [[7.261656, 2.404228, 14.941692], [2.287667, 2.34322, 14.941692], [2.275986, 4.945088, 14.718425], [9.851844, 5.017777, 14.941692], [7.407034, -0.10159, 14.941692], [8.618643, 3.662441, 16.676035], [3.520868, 3.698556, 16.676035], [6.051698, 1.131611, 16.676035], [1.011396, 1.151319, 16.74681], [8.616992, 1.171027, 16.676035], [9.851674, 4.936952, 0.010568], [7.326209, -0.10142, 0.010568], [7.342481, 2.404058, 0.010568], [2.287836, 2.424045, 0.010568], [2.275986, 4.945088, 0.010568], [1.011396, 1.151319, 1.744479], [8.616992, 1.171027, 1.815255], [8.618643, 3.662441, 1.815255], [3.520868, 3.698556, 1.815255], [6.051698, 1.131611, 1.815255], [2.287667, 2.34322, 3.549598], [2.275986, 4.945088, 3.772865], [4.793484, 2.488598, 3.549598], [7.407034, -0.10159, 3.549598], [7.261656, 2.404228, 3.549598], [8.144241, 2.110032, 12.784675], [2.581862, 3.225805, 12.784675], [9.557649, 4.135192, 12.784675], [6.524449, 0.192605, 12.784675], [1.011396, 1.151319, 13.007942], [2.275986, 4.945088, 10.979556], [4.32593, 3.430202, 11.050332], [6.320052, 1.936674, 11.050332], [8.348638, 0.365964, 11.050332], [7.81358, 3.930795, 11.050332], [6.58921, 0.144246, 9.245645], [1.011396, 1.151319, 9.245645], [8.07948, 2.158392, 9.245645], [2.533503, 3.161043, 9.245645], [9.606008, 4.199954, 9.245645], [8.348638, 0.365964, 7.440958], [2.755221, 1.401616, 7.440958], [2.275986, 4.945088, 7.511733], [4.32593, 3.430202, 7.440958], [6.320052, 1.936674, 7.440958], [2.581862, 3.225805, 5.706615], [9.557649, 4.135192, 5.706615], [6.524449, 0.192605, 5.706615], [1.011396, 1.151319, 5.483348], [8.144241, 2.110032, 5.706615], [2.203297, -0.124952, 14.941692], [7.346026, 4.872399, 14.941692], [4.805165, -0.113271, 14.718425], [4.793484, 2.488598, 14.941692], [4.877854, 4.956769, 14.941692], [3.560283, 1.133261, 16.676035], [6.050047, -1.359803, 16.676035], [3.522518, 6.18997, 16.676035], [6.069755, 3.680498, 16.74681], [6.087813, 6.229386, 16.676035], [4.793315, 2.407773, 0.010568], [4.797029, 4.956939, 0.010568], [2.284122, -0.125122, 0.010568], [7.346196, 4.953224, 0.010568], [4.805165, -0.113271, 0.010568], [6.069755, 3.680498, 1.744479], [6.087813, 6.229386, 1.815255], [3.560283, 1.133261, 1.815255], [6.050047, -1.359803, 1.815255], [3.522518, 6.18997, 1.815255], [7.346026, 4.872399, 3.549598], [4.805165, -0.113271, 3.772865], [9.851844, 5.017777, 3.549598], [4.877854, 4.956769, 3.549598], [2.203297, -0.124952, 3.549598], [3.085882, -0.419147, 12.784675], [7.640221, 5.754985, 12.784675], [4.499289, 1.606012, 12.784675], [3.995269, 5.250964, 12.784675], [6.069755, 3.680498, 13.007942], [4.805165, -0.113271, 10.979556], [6.85511, -1.628158, 11.050332], [3.790872, 6.995033, 11.050332], [5.819459, 5.424323, 11.050332], [2.755221, 1.401616, 11.050332], [4.060031, 5.202605, 9.245645], [6.069755, 3.680498, 9.245645], [3.02112, -0.370788, 9.245645], [7.591862, 5.690223, 9.245645], [4.547648, 1.670774, 9.245645], [5.819459, 5.424323, 7.440958], [7.81358, 3.930795, 7.440958], [4.805165, -0.113271, 7.511733], [6.85511, -1.628158, 7.440958], [3.790872, 6.995033, 7.440958], [7.640221, 5.754985, 5.706615], [4.499289, 1.606012, 5.706615], [3.995269, 5.250964, 5.706615], [6.069755, 3.680498, 5.483348], [3.085882, -0.419147, 5.706615]]}}, {"cell": "Σ5(100) twist boundary with one Mg", "site": "in place of one Cu, with the grains slid, 12 neighbours at 2.67–2.70 Å and the next at 3.47", "energy_from_the_grain_eV": -0.471, "k_mesh": [4, 4, 2], "energy_eV": -658412.1490865903, "stress_GPa": [[1.2009, 0.0, 0.0], [0.0, 1.2009, -0.0], [0.0, -0.0, -0.3939]], "total_site_moment_bohr_magnetons": 0.0, "start_made_by": "relaxation in the learned potential PET-OMat", "start_angstrom": {"symbols": ["Cu", "Cu", "Cu", "Cu", "Cu", "Cu", "Cu", "Cu", "Cu", "Cu", "Cu", "Cu", "Cu", "Cu", "Cu", "Cu", "Cu", "Cu", "Cu", "Cu", "Cu", "Cu", "Cu", "Cu", "Cu", "Cu", "Cu", "Cu", "Cu", "Cu", "Cu", "Cu", "Cu", "Cu", "Cu", "Cu", "Cu", "Cu", "Cu", "Cu", "Cu", "Cu", "Cu", "Cu", "Cu", "Cu", "Cu", "Cu", "Cu", "Cu", "Cu", "Cu", "Cu", "Mg", "Cu", "Cu", "Cu", "Cu", "Cu", "Cu", "Cu", "Cu", "Cu", "Cu", "Cu", "Cu", "Cu", "Cu", "Cu", "Cu", "Cu", "Cu", "Cu", "Cu", "Cu", "Cu", "Cu", "Cu", "Cu", "Cu", "Cu", "Cu", "Cu", "Cu", "Cu", "Cu", "Cu", "Cu", "Cu", "Cu", "Cu", "Cu", "Cu", "Cu", "Cu", "Cu", "Cu", "Cu", "Cu", "Cu"], "cell": [[7.587539, -2.52918, 0.0], [2.52918, 7.587539, 0.0], [0.0, 0.0, 18.470154]], "positions": [[7.237443, 2.926723, 14.935542], [1.868487, 2.923704, 14.935542], [2.095332, 5.367962, 14.940413], [9.611324, 5.454393, 14.723517], [7.010598, 0.482465, 14.940413], [8.381793, 4.202219, 16.692078], [3.296417, 4.193941, 16.723172], [5.809512, 1.656486, 16.723172], [0.724137, 1.648208, 16.692078], [8.346734, 1.660624, 16.767359], [9.611324, 5.454393, 0.031902], [7.07223, 0.379038, 0.037974], [7.081459, 2.93499, 0.035963], [2.02447, 2.915437, 0.035963], [2.0337, 5.47139, 0.037974], [0.740483, 1.638893, 1.837302], [8.346734, 1.660624, 1.76329], [8.365447, 4.211534, 1.837302], [3.309047, 4.172, 1.82887], [5.796883, 1.678427, 1.82887], [1.951296, 2.913203, 3.56017], [2.035605, 5.378807, 3.562815], [4.552965, 2.925214, 3.780095], [7.070324, 0.47162, 3.562815], [7.154634, 2.937224, 3.56017], [8.346734, 1.660624, 12.990902], [2.79408, 2.6252, 12.752978], [9.902737, 3.736764, 12.777965], [6.790731, -0.415517, 12.777965], [1.212234, 0.687447, 12.777965], [2.498267, 4.442839, 11.03656], [4.552965, 2.925214, 10.992595], [6.607662, 1.407588, 11.03656], [8.587331, -0.091185, 11.029226], [8.106138, 3.412433, 11.029226], [6.821787, -0.349597, 9.233466], [1.278154, 0.656392, 9.233466], [8.346734, 1.660624, 9.237793], [2.771979, 2.668101, 9.244952], [9.871682, 3.670844, 9.233466], [8.597606, -0.08017, 7.439333], [3.039111, 0.877043, 7.441104], [2.504795, 4.439067, 7.441104], [4.552965, 2.925214, 7.51305], [6.601135, 1.41136, 7.441104], [2.835307, 2.618734, 5.710885], [9.919616, 3.735637, 5.712459], [6.773853, -0.41439, 5.712459], [1.213362, 0.704325, 5.712459], [8.346734, 1.660624, 5.490071], [2.110217, 0.467581, 14.940413], [6.995713, 5.382846, 14.940413], [4.554474, 0.240736, 14.935542], [4.552965, 2.925214, 14.727596], [4.551455, 5.609692, 14.935542], [3.284238, 1.668666, 16.723172], [5.82997, -0.903615, 16.692078], [3.275959, 6.754042, 16.692078], [5.821692, 4.181761, 16.723172], [5.817555, 6.718983, 16.767359], [4.552965, 2.925214, 0.023078], [4.543188, 5.453708, 0.035963], [2.006789, 0.405948, 0.037974], [7.099141, 5.444479, 0.037974], [4.562742, 0.396719, 0.035963], [5.799752, 4.169132, 1.82887], [5.817555, 6.718983, 1.76329], [3.306178, 1.681296, 1.82887], [5.839285, -0.887269, 1.837302], [3.266645, 6.737696, 1.837302], [7.006558, 5.442573, 3.562815], [4.564976, 0.323545, 3.56017], [9.611324, 5.454393, 3.786189], [4.540954, 5.526883, 3.56017], [2.099372, 0.407854, 3.562815], [3.288375, -0.868556, 12.990902], [7.893696, 5.16298, 12.777965], [4.852979, 1.166329, 12.752978], [4.252951, 4.684098, 12.752978], [6.311849, 3.225228, 12.752978], [5.040184, -0.62796, 11.029226], [7.082144, -2.133146, 10.968776], [4.065746, 6.478387, 11.029226], [6.07059, 4.979911, 11.03656], [3.035339, 0.870516, 11.03656], [4.295853, 4.706199, 9.244952], [6.33395, 3.182326, 9.244952], [3.288375, -0.868556, 9.237793], [7.827776, 5.194035, 9.233466], [4.810077, 1.144228, 9.244952], [6.066818, 4.973384, 7.441104], [8.095862, 3.401417, 7.439333], [5.029169, -0.617684, 7.439333], [7.082144, -2.133146, 7.509293], [4.076761, 6.468111, 7.439333], [7.892568, 5.146102, 5.712459], [4.859444, 1.207555, 5.710885], [4.246485, 4.642872, 5.710885], [6.270623, 3.231693, 5.710885], [3.288375, -0.868556, 5.490071]]}, "relaxed_by_dft_angstrom": {"symbols": ["Cu", "Cu", "Cu", "Cu", "Cu", "Cu", "Cu", "Cu", "Cu", "Cu", "Cu", "Cu", "Cu", "Cu", "Cu", "Cu", "Cu", "Cu", "Cu", "Cu", "Cu", "Cu", "Cu", "Cu", "Cu", "Cu", "Cu", "Cu", "Cu", "Cu", "Cu", "Cu", "Cu", "Cu", "Cu", "Cu", "Cu", "Cu", "Cu", "Cu", "Cu", "Cu", "Cu", "Cu", "Cu", "Cu", "Cu", "Cu", "Cu", "Cu", "Cu", "Cu", "Cu", "Mg", "Cu", "Cu", "Cu", "Cu", "Cu", "Cu", "Cu", "Cu", "Cu", "Cu", "Cu", "Cu", "Cu", "Cu", "Cu", "Cu", "Cu", "Cu", "Cu", "Cu", "Cu", "Cu", "Cu", "Cu", "Cu", "Cu", "Cu", "Cu", "Cu", "Cu", "Cu", "Cu", "Cu", "Cu", "Cu", "Cu", "Cu", "Cu", "Cu", "Cu", "Cu", "Cu", "Cu", "Cu", "Cu", "Cu"], "cell": [[7.587539, -2.52918, 0.0], [2.52918, 7.587539, 0.0], [0.0, 0.0, 18.470154]], "positions": [[7.242718, 2.923006, 14.936445], [1.863212, 2.927421, 14.936445], [2.101149, 5.368215, 14.939809], [9.611324, 5.454393, 14.723149], [7.004781, 0.482212, 14.939809], [8.384545, 4.199758, 16.691823], [3.29411, 4.196513, 16.727702], [5.81182, 1.653914, 16.727702], [0.721384, 1.650669, 16.691823], [8.346734, 1.660624, 16.772451], [9.611324, 5.454393, 0.032405], [7.069805, 0.377614, 0.039228], [7.082392, 2.937154, 0.036459], [2.023537, 2.913273, 0.036459], [2.036124, 5.472813, 0.039228], [0.739369, 1.640266, 1.838155], [8.346734, 1.660624, 1.760144], [8.36656, 4.210161, 1.838155], [3.308031, 4.171266, 1.827638], [5.797899, 1.679161, 1.827638], [1.952785, 2.913708, 3.559346], [2.035944, 5.379811, 3.56258], [4.552965, 2.925214, 3.778437], [7.069986, 0.470616, 3.56258], [7.153145, 2.936719, 3.559346], [8.346734, 1.660624, 12.986455], [2.790643, 2.623812, 12.751878], [9.899827, 3.73641, 12.776433], [6.793642, -0.415162, 12.776433], [1.212589, 0.684537, 12.776433], [2.498985, 4.44107, 11.034953], [4.552965, 2.925214, 10.991042], [6.606944, 1.409357, 11.034953], [8.58569, -0.092739, 11.027013], [8.107778, 3.413986, 11.027013], [6.820206, -0.347921, 9.231936], [1.27983, 0.657972, 9.231936], [8.346734, 1.660624, 9.237667], [2.771042, 2.666059, 9.244848], [9.873262, 3.669169, 9.231936], [8.596482, -0.081168, 7.439747], [3.041118, 0.877596, 7.441636], [2.505347, 4.43706, 7.441636], [4.552965, 2.925214, 7.515616], [6.600583, 1.413367, 7.441636], [2.834066, 2.619186, 5.71146], [9.91662, 3.73379, 5.713781], [6.776849, -0.412543, 5.713781], [1.215208, 0.701329, 5.713781], [8.346734, 1.660624, 5.490731], [2.109963, 0.473398, 14.939809], [6.995966, 5.37703, 14.939809], [4.550757, 0.235461, 14.936445], [4.552965, 2.925214, 14.737627], [4.555172, 5.614966, 14.936445], [3.281665, 1.666359, 16.727702], [5.827509, -0.906367, 16.691823], [3.27842, 6.756794, 16.691823], [5.824265, 4.184069, 16.727702], [5.817555, 6.718983, 16.772451], [4.552965, 2.925214, 0.021977], [4.541024, 5.454641, 0.036459], [2.005366, 0.408373, 0.039228], [7.100564, 5.442054, 0.039228], [4.564905, 0.395786, 0.036459], [5.799017, 4.170148, 1.827638], [5.817555, 6.718983, 1.760144], [3.306912, 1.680279, 1.827638], [5.837913, -0.888382, 1.838155], [3.268017, 6.738809, 1.838155], [7.007562, 5.442235, 3.56258], [4.56447, 0.325034, 3.559346], [9.611324, 5.454393, 3.786057], [4.541459, 5.525394, 3.559346], [2.098367, 0.408192, 3.56258], [3.288375, -0.868556, 12.986455], [7.893341, 5.16589, 12.776433], [4.854367, 1.162892, 12.751878], [4.251563, 4.687535, 12.751878], [6.315286, 3.226616, 12.751878], [5.041738, -0.6296, 11.027013], [7.082144, -2.133146, 10.963538], [4.064192, 6.480027, 11.027013], [6.068821, 4.979193, 11.034953], [3.037108, 0.871234, 11.034953], [4.29381, 4.707136, 9.244848], [6.334888, 3.184368, 9.244848], [3.288375, -0.868556, 9.237667], [7.8261, 5.192455, 9.231936], [4.812119, 1.143291, 9.244848], [6.064811, 4.972831, 7.441636], [8.096987, 3.402415, 7.439747], [5.030166, -0.618808, 7.439747], [7.082144, -2.133146, 7.511605], [4.075764, 6.469235, 7.439747], [7.890721, 5.149098, 5.713781], [4.858993, 1.206315, 5.71146], [4.246937, 4.644112, 5.71146], [6.271864, 3.231241, 5.71146], [3.288375, -0.868556, 5.490731]]}}, {"cell": "Σ5(100) twist boundary with one Mg", "site": "in place of one Cu, 0.1 Å from site 3, with like sites only 2.49 Å apart, 12 neighbours at 2.52–2.68 Å and the next at 3.47", "energy_from_the_grain_eV": -0.065, "k_mesh": [4, 4, 2], "energy_eV": -658411.7430231033, "stress_GPa": [[1.214, -0.0207, 0.1515], [-0.0207, 1.2289, -0.0272], [0.1515, -0.0272, -0.3798]], "total_site_moment_bohr_magnetons": 0.0, "start_made_by": "relaxation in the learned potential PET-OMat", "start_angstrom": {"symbols": ["Cu", "Cu", "Cu", "Cu", "Cu", "Cu", "Cu", "Cu", "Cu", "Cu", "Cu", "Cu", "Cu", "Cu", "Cu", "Cu", "Cu", "Cu", "Cu", "Cu", "Cu", "Cu", "Cu", "Cu", "Cu", "Cu", "Cu", "Cu", "Cu", "Cu", "Cu", "Cu", "Cu", "Cu", "Cu", "Cu", "Cu", "Cu", "Cu", "Cu", "Cu", "Cu", "Cu", "Cu", "Cu", "Cu", "Cu", "Cu", "Cu", "Cu", "Cu", "Cu", "Cu", "Cu", "Cu", "Mg", "Cu", "Cu", "Cu", "Cu", "Cu", "Cu", "Cu", "Cu", "Cu", "Cu", "Cu", "Cu", "Cu", "Cu", "Cu", "Cu", "Cu", "Cu", "Cu", "Cu", "Cu", "Cu", "Cu", "Cu", "Cu", "Cu", "Cu", "Cu", "Cu", "Cu", "Cu", "Cu", "Cu", "Cu", "Cu", "Cu", "Cu", "Cu", "Cu", "Cu", "Cu", "Cu", "Cu", "Cu"], "cell": [[7.587539, -2.52918, 0.0], [2.52918, 7.587539, 0.0], [0.0, 0.0, 18.470154]], "positions": [[7.238699, 2.413042, 14.924834], [2.188627, 2.398603, 14.908415], [2.263685, 4.982871, 14.716499], [9.733313, 5.059019, 14.916969], [7.348398, -0.083303, 14.948526], [8.56303, 3.680148, 16.677009], [3.480126, 3.754265, 16.680141], [6.063852, 1.149063, 16.690028], [0.905388, 1.169882, 16.74693], [8.597308, 1.185684, 16.685697], [9.782622, 4.955355, 0.028256], [7.27678, -0.088345, 0.037818], [7.307815, 2.415794, 0.031757], [2.220539, 2.455918, 0.04695], [2.229291, 4.973871, 0.026634], [0.956139, 1.15774, 1.76699], [8.566861, 1.196999, 1.84413], [8.570094, 3.675053, 1.844929], [3.472495, 3.713654, 1.831528], [6.007985, 1.14329, 1.841821], [2.233029, 2.35792, 3.55108], [2.255302, 4.955985, 3.792455], [4.733004, 2.502129, 3.572022], [7.366021, -0.097606, 3.554863], [7.213844, 2.408001, 3.58871], [8.197527, 2.098911, 12.790569], [2.662735, 3.223606, 12.776807], [9.639599, 4.120696, 12.763916], [6.575888, 0.184639, 12.757167], [1.028854, 1.167916, 12.982573], [2.33013, 4.934153, 10.972296], [4.385124, 3.424883, 11.034185], [6.379096, 1.932174, 11.039136], [8.407304, 0.36425, 11.046156], [7.873806, 3.920694, 11.049961], [6.642946, 0.138609, 9.245293], [1.066779, 1.147924, 9.24537], [8.13379, 2.152148, 9.244249], [2.58758, 3.152015, 9.245128], [9.659527, 4.191313, 9.243807], [8.40385, 0.360985, 7.442678], [2.805742, 1.395889, 7.439148], [2.325139, 4.931792, 7.518018], [4.375546, 3.423328, 7.451462], [6.37233, 1.933016, 7.451435], [2.645421, 3.216493, 5.69832], [9.61947, 4.12522, 5.734158], [6.569164, 0.189834, 5.727975], [1.036706, 1.156822, 5.496292], [8.188303, 2.104263, 5.711961], [2.08013, -0.144957, 14.868504], [7.256293, 4.881859, 14.951614], [4.813357, -0.132053, 14.67468], [4.757462, 2.549261, 14.880635], [4.820095, 4.974222, 14.949279], [3.510988, 1.129453, 16.642776], [5.954546, -1.334529, 16.687349], [3.464811, 6.243614, 16.684086], [6.009413, 3.652136, 16.75417], [6.0056, 6.180233, 16.70107], [4.763043, 2.428809, 0.057165], [4.742285, 4.961408, 0.037474], [2.204075, -0.129473, 0.052157], [7.287828, 4.948734, 0.028896], [4.76795, -0.122601, 0.052048], [6.032695, 3.688443, 1.77701], [6.035964, 6.238304, 1.834674], [3.508919, 1.142947, 1.823214], [6.003271, -1.358399, 1.841126], [3.46276, 6.200795, 1.849714], [7.290027, 4.88925, 3.5635], [4.785097, -0.099635, 3.782841], [9.796491, 5.033639, 3.584869], [4.834151, 4.960316, 3.556027], [2.162152, -0.119067, 3.57534], [3.140488, -0.42411, 12.782313], [7.717397, 5.727991, 12.796519], [4.5676, 1.591889, 12.757045], [4.057516, 5.243892, 12.760001], [6.113455, 3.68656, 12.982005], [4.857925, -0.130429, 10.974564], [6.907617, -1.637437, 11.036824], [3.851211, 6.990947, 11.039377], [5.883719, 5.42031, 11.046399], [2.808693, 1.39602, 11.048386], [4.115863, 5.197987, 9.244736], [6.126924, 3.676502, 9.244265], [3.076003, -0.376084, 9.2451], [7.645819, 5.680273, 9.243267], [4.599958, 1.660923, 9.246212], [5.873843, 5.420959, 7.441896], [7.863101, 3.924661, 7.440618], [4.852932, -0.124197, 7.516361], [6.905757, -1.632919, 7.451396], [3.84553, 6.992943, 7.451142], [7.704133, 5.748712, 5.704191], [4.561406, 1.596227, 5.727017], [4.03848, 5.246951, 5.730354], [6.091319, 3.686906, 5.499961], [3.129184, -0.425242, 5.70472]]}, "relaxed_by_dft_angstrom": {"symbols": ["Cu", "Cu", "Cu", "Cu", "Cu", "Cu", "Cu", "Cu", "Cu", "Cu", "Cu", "Cu", "Cu", "Cu", "Cu", "Cu", "Cu", "Cu", "Cu", "Cu", "Cu", "Cu", "Cu", "Cu", "Cu", "Cu", "Cu", "Cu", "Cu", "Cu", "Cu", "Cu", "Cu", "Cu", "Cu", "Cu", "Cu", "Cu", "Cu", "Cu", "Cu", "Cu", "Cu", "Cu", "Cu", "Cu", "Cu", "Cu", "Cu", "Cu", "Cu", "Cu", "Cu", "Cu", "Cu", "Mg", "Cu", "Cu", "Cu", "Cu", "Cu", "Cu", "Cu", "Cu", "Cu", "Cu", "Cu", "Cu", "Cu", "Cu", "Cu", "Cu", "Cu", "Cu", "Cu", "Cu", "Cu", "Cu", "Cu", "Cu", "Cu", "Cu", "Cu", "Cu", "Cu", "Cu", "Cu", "Cu", "Cu", "Cu", "Cu", "Cu", "Cu", "Cu", "Cu", "Cu", "Cu", "Cu", "Cu", "Cu"], "cell": [[7.587539, -2.52918, 0.0], [2.52918, 7.587539, 0.0], [0.0, 0.0, 18.470154]], "positions": [[7.238699, 2.413042, 14.924834], [2.188627, 2.398603, 14.908415], [2.263685, 4.982871, 14.716499], [9.733313, 5.059019, 14.916969], [7.348398, -0.083303, 14.948526], [8.56303, 3.680148, 16.677009], [3.480126, 3.754265, 16.680141], [6.063852, 1.149063, 16.690028], [0.905388, 1.169882, 16.74693], [8.597308, 1.185684, 16.685697], [9.782622, 4.955355, 0.028256], [7.27678, -0.088345, 0.037818], [7.307815, 2.415794, 0.031757], [2.220539, 2.455918, 0.04695], [2.229291, 4.973871, 0.026634], [0.956139, 1.15774, 1.76699], [8.566861, 1.196999, 1.84413], [8.570094, 3.675053, 1.844929], [3.472495, 3.713654, 1.831528], [6.007985, 1.14329, 1.841821], [2.233029, 2.35792, 3.55108], [2.255302, 4.955985, 3.792455], [4.733004, 2.502129, 3.572022], [7.366021, -0.097606, 3.554863], [7.213844, 2.408001, 3.58871], [8.197527, 2.098911, 12.790569], [2.662735, 3.223606, 12.776807], [9.639599, 4.120696, 12.763916], [6.575888, 0.184639, 12.757167], [1.028854, 1.167916, 12.982573], [2.33013, 4.934153, 10.972296], [4.385124, 3.424883, 11.034185], [6.379096, 1.932174, 11.039136], [8.407304, 0.36425, 11.046156], [7.873806, 3.920694, 11.049961], [6.642946, 0.138609, 9.245293], [1.066779, 1.147924, 9.24537], [8.13379, 2.152148, 9.244249], [2.58758, 3.152015, 9.245128], [9.659527, 4.191313, 9.243807], [8.40385, 0.360985, 7.442678], [2.805742, 1.395889, 7.439148], [2.325139, 4.931792, 7.518018], [4.375546, 3.423328, 7.451462], [6.37233, 1.933016, 7.451435], [2.645421, 3.216493, 5.69832], [9.61947, 4.12522, 5.734158], [6.569164, 0.189834, 5.727975], [1.036706, 1.156822, 5.496292], [8.188303, 2.104263, 5.711961], [2.08013, -0.144957, 14.868504], [7.256293, 4.881859, 14.951614], [4.813357, -0.132053, 14.67468], [4.757462, 2.549261, 14.880635], [4.820095, 4.974222, 14.949279], [3.510988, 1.129453, 16.642776], [5.954546, -1.334529, 16.687349], [3.464811, 6.243614, 16.684086], [6.009413, 3.652136, 16.75417], [6.0056, 6.180233, 16.70107], [4.763043, 2.428809, 0.057165], [4.742285, 4.961408, 0.037474], [2.204075, -0.129473, 0.052157], [7.287828, 4.948734, 0.028896], [4.76795, -0.122601, 0.052048], [6.032695, 3.688443, 1.77701], [6.035964, 6.238304, 1.834674], [3.508919, 1.142947, 1.823214], [6.003271, -1.358399, 1.841126], [3.46276, 6.200795, 1.849714], [7.290027, 4.88925, 3.5635], [4.785097, -0.099635, 3.782841], [9.796491, 5.033639, 3.584869], [4.834151, 4.960316, 3.556027], [2.162152, -0.119067, 3.57534], [3.140488, -0.42411, 12.782313], [7.717397, 5.727991, 12.796519], [4.5676, 1.591889, 12.757045], [4.057516, 5.243892, 12.760001], [6.113455, 3.68656, 12.982005], [4.857925, -0.130429, 10.974564], [6.907617, -1.637437, 11.036824], [3.851211, 6.990947, 11.039377], [5.883719, 5.42031, 11.046399], [2.808693, 1.39602, 11.048386], [4.115863, 5.197987, 9.244736], [6.126924, 3.676502, 9.244265], [3.076003, -0.376084, 9.2451], [7.645819, 5.680273, 9.243267], [4.599958, 1.660923, 9.246212], [5.873843, 5.420959, 7.441896], [7.863101, 3.924661, 7.440618], [4.852932, -0.124197, 7.516361], [6.905757, -1.632919, 7.451396], [3.84553, 6.992943, 7.451142], [7.704133, 5.748712, 5.704191], [4.561406, 1.596227, 5.727017], [4.03848, 5.246951, 5.730354], [6.091319, 3.686906, 5.499961], [3.129184, -0.425242, 5.70472]]}}, {"cell": "Σ5(100) twist boundary with one Mg", "site": "in place of one Cu, 0.0 Å from site 4, 12 neighbours at 2.57–2.62 Å and the next at 3.49", "energy_from_the_grain_eV": -0.014, "k_mesh": [4, 4, 2], "energy_eV": -658411.68935207, "stress_GPa": [[1.239, 0.0, 0.0], [0.0, 1.239, -0.0], [0.0, -0.0, -0.4515]], "total_site_moment_bohr_magnetons": 0.0, "start_made_by": "relaxation in the learned potential PET-OMat", "start_angstrom": {"symbols": ["Cu", "Cu", "Cu", "Cu", "Cu", "Cu", "Cu", "Cu", "Cu", "Cu", "Cu", "Cu", "Cu", "Cu", "Cu", "Cu", "Cu", "Cu", "Cu", "Cu", "Cu", "Cu", "Cu", "Cu", "Cu", "Cu", "Cu", "Cu", "Cu", "Cu", "Cu", "Cu", "Cu", "Cu", "Cu", "Cu", "Cu", "Cu", "Cu", "Cu", "Cu", "Cu", "Cu", "Cu", "Cu", "Cu", "Cu", "Cu", "Cu", "Cu", "Cu", "Cu", "Cu", "Cu", "Cu", "Cu", "Cu", "Cu", "Cu", "Cu", "Cu", "Cu", "Cu", "Cu", "Cu", "Cu", "Cu", "Cu", "Cu", "Cu", "Cu", "Cu", "Cu", "Cu", "Cu", "Cu", "Cu", "Cu", "Cu", "Cu", "Cu", "Cu", "Cu", "Cu", "Cu", "Cu", "Cu", "Cu", "Cu", "Cu", "Cu", "Cu", "Mg", "Cu", "Cu", "Cu", "Cu", "Cu", "Cu", "Cu"], "cell": [[7.587539, -2.52918, 0.0], [2.52918, 7.587539, 0.0], [0.0, 0.0, 18.470154]], "positions": [[7.258363, 2.41075, 14.956075], [2.28533, 2.342678, 14.956075], [2.276703, 4.948557, 14.734617], [9.855615, 5.025256, 14.956075], [7.406969, -0.094436, 14.949757], [8.619548, 3.665924, 16.680521], [3.521397, 3.702011, 16.680521], [6.050777, 1.134521, 16.679989], [1.012113, 1.154788, 16.752428], [8.617696, 1.174683, 16.680521], [9.849145, 4.938602, 0.008344], [7.327424, -0.099579, 0.007523], [7.345017, 2.40428, 0.008344], [2.2918, 2.429332, 0.008344], [2.276703, 4.948557, 0.008696], [1.012113, 1.154788, 1.729681], [8.626897, 1.169789, 1.809399], [8.614654, 3.656722, 1.809399], [3.526291, 3.711212, 1.809399], [6.061109, 1.128148, 1.804587], [2.3153, 2.360568, 3.548525], [2.276703, 4.948557, 3.772582], [4.826582, 2.503648, 3.512952], [7.419333, -0.130502, 3.512952], [7.276252, 2.38078, 3.548525], [8.147206, 2.107524, 12.811057], [2.588556, 3.231521, 12.811057], [9.552389, 4.136413, 12.811057], [6.521392, 0.196166, 12.796815], [1.012113, 1.154788, 13.027993], [2.276703, 4.948557, 11.003682], [4.321441, 3.441725, 11.08508], [6.321368, 1.948633, 11.076847], [8.35741, 0.374639, 11.08508], [7.819504, 3.926209, 11.08508], [6.617817, 0.164788, 9.294511], [1.012113, 1.154788, 9.269564], [8.078825, 2.187665, 9.267857], [2.508415, 3.16314, 9.267857], [9.63253, 4.204794, 9.267857], [8.29367, 0.417163, 7.454183], [2.678835, 1.410991, 7.43451], [2.276703, 4.948557, 7.54158], [4.278917, 3.377985, 7.454183], [6.326676, 2.017246, 7.43451], [2.485824, 3.235211, 5.723327], [9.655121, 4.132723, 5.723327], [6.550285, 0.306564, 5.63917], [1.012113, 1.154788, 5.464241], [8.150896, 2.210256, 5.723327], [2.204796, -0.125168, 14.949757], [7.350428, 4.87665, 14.949757], [4.805883, -0.109802, 14.727109], [4.790517, 2.491285, 14.949757], [4.882582, 4.957184, 14.956075], [3.561559, 1.135092, 16.679989], [6.050206, -1.354697, 16.679989], [3.523249, 6.193252, 16.680521], [6.070473, 3.683967, 16.752428], [6.090168, 6.233413, 16.679989], [4.795659, 2.411739, 0.007523], [4.795928, 4.963654, 0.008344], [2.284342, -0.120026, 0.007523], [7.345286, 4.956196, 0.007523], [4.805883, -0.109802, 0.009132], [6.070473, 3.683967, 1.729681], [6.079837, 6.239786, 1.804587], [3.567932, 1.145424, 1.804587], [6.043833, -1.365028, 1.804587], [3.514048, 6.198145, 1.809399], [7.314363, 4.864287, 3.512952], [4.805883, -0.109802, 3.765325], [9.825645, 5.007367, 3.548525], [4.864693, 4.987154, 3.548525], [2.192432, -0.089103, 3.512952], [3.090373, -0.415771, 12.796815], [7.641031, 5.762227, 12.796815], [4.499914, 1.605708, 12.796815], [3.993739, 5.26041, 12.811057], [6.070473, 3.683967, 13.027993], [4.805883, -0.109802, 10.983057], [6.864318, -1.625288, 11.076847], [3.783535, 6.993295, 11.08508], [5.819577, 5.419301, 11.076847], [2.747447, 1.405683, 11.076847], [4.06212, 5.180269, 9.267857], [6.070473, 3.683967, 9.269564], [2.993948, -0.384393, 9.294511], [7.609653, 5.665803, 9.294511], [4.531292, 1.702132, 9.294511], [5.814269, 5.350689, 7.43451], [7.862028, 3.989949, 7.454183], [4.805883, -0.109802, 7.49022], [6.93293, -1.630596, 7.43451], [3.847275, 6.950771, 7.454183], [7.751429, 5.733334, 5.63917], [4.389516, 1.6346, 5.63917], [3.990049, 5.157678, 5.723327], [6.070473, 3.683967, 5.464241], [3.06148, -0.526169, 5.63917]]}, "relaxed_by_dft_angstrom": {"symbols": ["Cu", "Cu", "Cu", "Cu", "Cu", "Cu", "Cu", "Cu", "Cu", "Cu", "Cu", "Cu", "Cu", "Cu", "Cu", "Cu", "Cu", "Cu", "Cu", "Cu", "Cu", "Cu", "Cu", "Cu", "Cu", "Cu", "Cu", "Cu", "Cu", "Cu", "Cu", "Cu", "Cu", "Cu", "Cu", "Cu", "Cu", "Cu", "Cu", "Cu", "Cu", "Cu", "Cu", "Cu", "Cu", "Cu", "Cu", "Cu", "Cu", "Cu", "Cu", "Cu", "Cu", "Cu", "Cu", "Cu", "Cu", "Cu", "Cu", "Cu", "Cu", "Cu", "Cu", "Cu", "Cu", "Cu", "Cu", "Cu", "Cu", "Cu", "Cu", "Cu", "Cu", "Cu", "Cu", "Cu", "Cu", "Cu", "Cu", "Cu", "Cu", "Cu", "Cu", "Cu", "Cu", "Cu", "Cu", "Cu", "Cu", "Cu", "Cu", "Cu", "Mg", "Cu", "Cu", "Cu", "Cu", "Cu", "Cu", "Cu"], "cell": [[7.587539, -2.52918, 0.0], [2.52918, 7.587539, 0.0], [0.0, 0.0, 18.470154]], "positions": [[7.258363, 2.41075, 14.956075], [2.28533, 2.342678, 14.956075], [2.276703, 4.948557, 14.734617], [9.855615, 5.025256, 14.956075], [7.406969, -0.094437, 14.949757], [8.619548, 3.665923, 16.680521], [3.521397, 3.702011, 16.680521], [6.050777, 1.134521, 16.679989], [1.012113, 1.154788, 16.752428], [8.617696, 1.174683, 16.680521], [9.849145, 4.938602, 0.008344], [7.327424, -0.099579, 0.007523], [7.345017, 2.40428, 0.008344], [2.2918, 2.429332, 0.008344], [2.276703, 4.948557, 0.008696], [1.012113, 1.154788, 1.729681], [8.626897, 1.169789, 1.809399], [8.614654, 3.656722, 1.809399], [3.526291, 3.711212, 1.809399], [6.061109, 1.128148, 1.804587], [2.3153, 2.360567, 3.548525], [2.276703, 4.948557, 3.772582], [4.826582, 2.503648, 3.512952], [7.419333, -0.130502, 3.512952], [7.276252, 2.38078, 3.548525], [8.147206, 2.107524, 12.811057], [2.588556, 3.231521, 12.811057], [9.552389, 4.136413, 12.811057], [6.521392, 0.196166, 12.796815], [1.012113, 1.154788, 13.027993], [2.276703, 4.948557, 11.003682], [4.321441, 3.441725, 11.08508], [6.321368, 1.948633, 11.076847], [8.35741, 0.374639, 11.08508], [7.819504, 3.926209, 11.08508], [6.617817, 0.164788, 9.294511], [1.012113, 1.154788, 9.269564], [8.078825, 2.187665, 9.267857], [2.508415, 3.16314, 9.267857], [9.63253, 4.204794, 9.267857], [8.29367, 0.417163, 7.454183], [2.678835, 1.410991, 7.43451], [2.276703, 4.948557, 7.54158], [4.278917, 3.377985, 7.454183], [6.326676, 2.017245, 7.43451], [2.485824, 3.235211, 5.723327], [9.655121, 4.132723, 5.723327], [6.550285, 0.306564, 5.63917], [1.012113, 1.154788, 5.464241], [8.150896, 2.210256, 5.723327], [2.204796, -0.125168, 14.949757], [7.350428, 4.87665, 14.949757], [4.805883, -0.109802, 14.727109], [4.790517, 2.491284, 14.949757], [4.882582, 4.957184, 14.956075], [3.561559, 1.135092, 16.679989], [6.050206, -1.354697, 16.679989], [3.523249, 6.193251, 16.680521], [6.070473, 3.683967, 16.752428], [6.090168, 6.233413, 16.679989], [4.795659, 2.411739, 0.007523], [4.795928, 4.963654, 0.008344], [2.284342, -0.120026, 0.007523], [7.345286, 4.956196, 0.007523], [4.805883, -0.109802, 0.009132], [6.070473, 3.683967, 1.729681], [6.079837, 6.239786, 1.804587], [3.567932, 1.145424, 1.804587], [6.043833, -1.365028, 1.804587], [3.514048, 6.198145, 1.809399], [7.314363, 4.864286, 3.512952], [4.805883, -0.109802, 3.765325], [9.825645, 5.007367, 3.548525], [4.864693, 4.987154, 3.548525], [2.192432, -0.089103, 3.512952], [3.090373, -0.415771, 12.796815], [7.641031, 5.762227, 12.796815], [4.499914, 1.605707, 12.796815], [3.993739, 5.26041, 12.811057], [6.070473, 3.683967, 13.027993], [4.805883, -0.109802, 10.983057], [6.864318, -1.625288, 11.076847], [3.783535, 6.993295, 11.08508], [5.819577, 5.419301, 11.076847], [2.747447, 1.405683, 11.076847], [4.06212, 5.180269, 9.267857], [6.070473, 3.683967, 9.269564], [2.993948, -0.384393, 9.294511], [7.609653, 5.665802, 9.294511], [4.531292, 1.702132, 9.294511], [5.814269, 5.350689, 7.43451], [7.862028, 3.989949, 7.454183], [4.805883, -0.109802, 7.49022], [6.93293, -1.630596, 7.43451], [3.847275, 6.950771, 7.454183], [7.751429, 5.733334, 5.63917], [4.389516, 1.6346, 5.63917], [3.990049, 5.157678, 5.723327], [6.070473, 3.683967, 5.464241], [3.06148, -0.526169, 5.63917]]}}], "run_times": ["r²SCAN equation of state in the DFT code (1 atoms): 16 s on 16 vCPUs (Intel Xeon).", "vibrations with the learned potential PET-OMat (108 atoms): 66 s on 16 vCPUs (Intel Xeon).", "search for sites, and vibrations, with the learned potential PET-OMat, 4 runs (88 to 108 atoms): 79 to 230 s each on 16 vCPUs (Intel Xeon).", "r²SCAN relaxation, 14 runs (88 to 108 atoms): 35 to 618 s each on 16 vCPUs (AMD EPYC, Intel Xeon).", "search for the boundary's structure with the learned potential PET-OMat, 3 runs (88 to 100 atoms): 44 to 54 s each on 16 vCPUs (Intel Xeon)."]}